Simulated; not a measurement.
{"series": "XPS shifts: added H atoms in amorphous InGaZnO₄ (cooled at 3 K/ps)", "what_changes": "the site", "about": "These values are gathered from the members' own records, and the series may have further members that aren't given here. A pair of members is compared in the methods that have both. The methods disagree on it if two put it in opposite orders, each by more than any stated margin, and it's otherwise too close to tell if one is within that margin. Signs are counted likewise. A percentage is null where the mean size is within the margin. Agreement between methods doesn't show that they're right.", "quantities": [{"quantity": "the change from the perfect film in the mean initial-state shift of the O within 4 Å of the defect at charge −1, in eV", "methods_and_checks": ["Plane-wave PAW DFT in VASP 6.6.1, with the potentials In_d, Ga_d_GW, Zn, O and H, at 450 eV, in a periodic amorphous cell of about 72 metal atoms, made self-consistent at the one k-point (¼, ¼, ¼). Each run begins with a rough one in PBEsol, which in a charged cell gives a BRMIX warning, as it starts from neutral atoms. Every run is a single point at a structure that r²SCAN relaxed in our DFT code, in a cell that a learned potential had quenched. A defect's structure is a minimum from a search about one site. It needn't be the lowest there, nor its charge the stable one. The cell has one defect for about 100 O, and a uniform background cancels any charge. Its O are matched to the perfect film's by the least movement, which also names any vacant site, and a distance from the defect is from the nearest of that site and its H. r²SCAN and LAK are meta-GGAs, and HSE06 is a screened hybrid. A shift is a core electron's binding energy, as XPS sees it, less its element's mean in the perfect cell. An initial-state shift has no hole, and is that of the depth of r²SCAN's 1s level, for the metals too. A shift with the hole comes from the cost in total energy of taking an electron from one atom's O 1s, In 3d, Ga 2p or Zn 2p shell and out of the cell, while the valence electrons relax, without spin, and the atoms and the other core electrons are held. That cost less the 1s level's depth is set against its mean over eight O, or two atoms of that metal, drawn at random from the perfect cell, and the difference is added to the initial-state shift. A defect's cell is aligned with the perfect one on the levels of the half of the atoms that lie furthest from the defect. The atoms described are any hydroxyl's O, the nearest metal to any H on metal and, where electrons are trapped, the nearby metal or pair of metals whose spheres gain most s electrons in r²SCAN. Beside an H, those must also match the metals that hold the electrons in our DFT code. If that leaves no O or no metal, the most changed one is added, which is that within 4 Å whose 1s level the defect moves most, up or down. In, Ga and Zn count as bonded to O within 2.65, 2.35 and 2.5 Å, and to H within 2.45, 2.2 and 2.25, and H to O within 1.3. An initial-state shift can have the wrong sign beside a defect: in our first 450 or so defects, r²SCAN's hole added 0.4 to 1.0 eV at a hydroxyl, and took 0.3 to 1.0 eV from a metal with trapped electrons, 0.2 ± 0.1 from a hydride's metal and 0.1 ± 0.2 from an O beside a vacancy. Beside a charged defect that was alone, with no free carriers, the shifts would be roughly 0.2 eV higher for each positive charge and lower for each negative one, which can be 100% of them, and that isn't added. The few drawn atoms leave the zero of the shifts with a hole unsure by about 0.04 eV, or 8% of a shift of 0.5 eV. In five defects' cells, a cutoff of 600 eV or four k-points moved r²SCAN's shifts by at most 0.01 eV, or 2% of their mean size. Between gases, such shifts were within about 5% of those of PySCF with all electrons, though each metal had only two or three gases. No larger cell was tried, and no second code has repeated a film. Against hydroxyls' measured O 1s shifts in eight crystalline hydroxides and oxyhydroxides, r²SCAN's were 14% (0.16 eV) off on average, mostly too small, which passes our bar of 25%. LAK's and HSE06's were 12% off. In amorphous InGaZnO₄, ZnGa₂O₄ and ZnAl₂O₄, seven separations of O 1s from a metal's line, less the same in that metal's own oxide, were 92% (0.23 eV) off in r²SCAN, which misses that bar, though the sources themselves scatter by 0.1 to 0.3 eV. The shifts of metal–metal bonds in GaSe and InSe had the right sign and were 33% too small, but are too few for a test. No shift at a vacancy or a hydride was checked."], "members": [{"member": "cell 1, site 100", "note": "Its form is of a sort that usually isn't the lowest at this charge.", "r²SCAN": -0.06}, {"member": "cell 1, site 114", "note": "Its form leaves a lasting rearrangement of the film. Its form is of a sort that usually isn't the lowest at this charge.", "r²SCAN": -0.1}, {"member": "cell 1, site 120", "note": "Its form is of a sort that usually isn't the lowest at this charge.", "r²SCAN": -0.17}, {"member": "cell 1, site 140", "note": "Its form leaves a lasting rearrangement of the film. Its form is of a sort that usually isn't the lowest at this charge."}, {"member": "cell 2, site 106", "note": "Its form is of a sort that usually isn't the lowest at this charge.", "r²SCAN": -0.02}, {"member": "cell 2, site 154", "note": "Its form leaves a lasting rearrangement of the film. Its form is of a sort that usually isn't the lowest at this charge.", "r²SCAN": 0.02}, {"member": "cell 2, site 90", "note": "Its form is of a sort that usually isn't the lowest at this charge.", "r²SCAN": -0.17}, {"member": "cell 2, site 92", "note": "Its form is of a sort that usually isn't the lowest at this charge.", "r²SCAN": -0.15}, {"member": "cell 3, site 111", "note": "Its form leaves a lasting rearrangement of the film. Its form is of a sort that usually isn't the lowest at this charge.", "r²SCAN": 0.07}, {"member": "cell 3, site 115", "note": "Its form leaves a lasting rearrangement of the film. Its form is of a sort that usually isn't the lowest at this charge.", "r²SCAN": -0.13}, {"member": "cell 3, site 72", "note": "Its form is of a sort that usually isn't the lowest at this charge.", "r²SCAN": -0.03}, {"member": "cell 3, site 85", "note": "Its form is of a sort that usually isn't the lowest at this charge."}, {"member": "cell 4, site 108", "note": "Its form leaves a lasting rearrangement of the film. Its form is of a sort that usually isn't the lowest at this charge.", "r²SCAN": -0.09}, {"member": "cell 4, site 151", "note": "Its form leaves a lasting rearrangement of the film. Its form is of a sort that usually isn't the lowest at this charge.", "r²SCAN": -0.12}, {"member": "cell 4, site 88", "note": "Its form leaves a lasting rearrangement of the film. Its form is of a sort that usually isn't the lowest at this charge.", "r²SCAN": 0.05}, {"member": "cell 4, site 98", "note": "Its form is of a sort that usually isn't the lowest at this charge.", "r²SCAN": -0.13}, {"member": "cell 5, site 112", "note": "Its form leaves a lasting rearrangement of the film. Its form is of a sort that usually isn't the lowest at this charge.", "r²SCAN": -0.06}, {"member": "cell 5, site 127", "note": "Its form is of a sort that usually isn't the lowest at this charge.", "r²SCAN": -0.19}, {"member": "cell 5, site 73", "note": "Its form leaves a lasting rearrangement of the film. Its form is of a sort that usually isn't the lowest at this charge."}, {"member": "cell 5, site 91", "note": "Its form is of a sort that usually isn't the lowest at this charge.", "r²SCAN": -0.09}, {"member": "cell 6, site 120", "note": "Its form is of a sort that usually isn't the lowest at this charge.", "r²SCAN": -0.11}, {"member": "cell 6, site 148", "note": "Its form leaves a lasting rearrangement of the film. Its form is of a sort that usually isn't the lowest at this charge.", "r²SCAN": -0.21}, {"member": "cell 6, site 88", "note": "Its form leaves a lasting rearrangement of the film. Its form is of a sort that usually isn't the lowest at this charge.", "r²SCAN": -0.04}, {"member": "cell 7, site 105", "note": "Its form is of a sort that usually isn't the lowest at this charge.", "r²SCAN": -0.2}, {"member": "cell 7, site 114", "note": "Its form leaves a lasting rearrangement of the film. Its form is of a sort that usually isn't the lowest at this charge.", "r²SCAN": -0.02}, {"member": "cell 7, site 75", "note": "Its form leaves a lasting rearrangement of the film. Its form is of a sort that usually isn't the lowest at this charge.", "r²SCAN": -0.17}, {"member": "cell 7, site 81", "note": "Its form leaves a lasting rearrangement of the film. Its form is of a sort that usually isn't the lowest at this charge.", "r²SCAN": 0.15}, {"member": "cell 8, site 120", "note": "Its form is of a sort that usually isn't the lowest at this charge.", "r²SCAN": -0.15}, {"member": "cell 8, site 156", "note": "Its form is of a sort that usually isn't the lowest at this charge."}, {"member": "cell 8, site 166", "note": "Its form leaves a lasting rearrangement of the film. Its form is of a sort that usually isn't the lowest at this charge.", "r²SCAN": 0.01}, {"member": "cell 8, site 93", "note": "Its form leaves a lasting rearrangement of the film. Its form is of a sort that usually isn't the lowest at this charge.", "r²SCAN": 0.13}]}, {"quantity": "the change from the perfect film in the number of the cell's O with an initial-state shift of over +0.8 eV at charge −1", "methods_and_checks": ["Plane-wave PAW DFT in VASP 6.6.1, with the potentials In_d, Ga_d_GW, Zn, O and H, at 450 eV, in a periodic amorphous cell of about 72 metal atoms, made self-consistent at the one k-point (¼, ¼, ¼). Each run begins with a rough one in PBEsol, which in a charged cell gives a BRMIX warning, as it starts from neutral atoms. Every run is a single point at a structure that r²SCAN relaxed in our DFT code, in a cell that a learned potential had quenched. A defect's structure is a minimum from a search about one site. It needn't be the lowest there, nor its charge the stable one. The cell has one defect for about 100 O, and a uniform background cancels any charge. Its O are matched to the perfect film's by the least movement, which also names any vacant site, and a distance from the defect is from the nearest of that site and its H. r²SCAN and LAK are meta-GGAs, and HSE06 is a screened hybrid. A shift is a core electron's binding energy, as XPS sees it, less its element's mean in the perfect cell. An initial-state shift has no hole, and is that of the depth of r²SCAN's 1s level, for the metals too. A shift with the hole comes from the cost in total energy of taking an electron from one atom's O 1s, In 3d, Ga 2p or Zn 2p shell and out of the cell, while the valence electrons relax, without spin, and the atoms and the other core electrons are held. That cost less the 1s level's depth is set against its mean over eight O, or two atoms of that metal, drawn at random from the perfect cell, and the difference is added to the initial-state shift. A defect's cell is aligned with the perfect one on the levels of the half of the atoms that lie furthest from the defect. The atoms described are any hydroxyl's O, the nearest metal to any H on metal and, where electrons are trapped, the nearby metal or pair of metals whose spheres gain most s electrons in r²SCAN. Beside an H, those must also match the metals that hold the electrons in our DFT code. If that leaves no O or no metal, the most changed one is added, which is that within 4 Å whose 1s level the defect moves most, up or down. In, Ga and Zn count as bonded to O within 2.65, 2.35 and 2.5 Å, and to H within 2.45, 2.2 and 2.25, and H to O within 1.3. An initial-state shift can have the wrong sign beside a defect: in our first 450 or so defects, r²SCAN's hole added 0.4 to 1.0 eV at a hydroxyl, and took 0.3 to 1.0 eV from a metal with trapped electrons, 0.2 ± 0.1 from a hydride's metal and 0.1 ± 0.2 from an O beside a vacancy. Beside a charged defect that was alone, with no free carriers, the shifts would be roughly 0.2 eV higher for each positive charge and lower for each negative one, which can be 100% of them, and that isn't added. The few drawn atoms leave the zero of the shifts with a hole unsure by about 0.04 eV, or 8% of a shift of 0.5 eV. In five defects' cells, a cutoff of 600 eV or four k-points moved r²SCAN's shifts by at most 0.01 eV, or 2% of their mean size. Between gases, such shifts were within about 5% of those of PySCF with all electrons, though each metal had only two or three gases. No larger cell was tried, and no second code has repeated a film. Against hydroxyls' measured O 1s shifts in eight crystalline hydroxides and oxyhydroxides, r²SCAN's were 14% (0.16 eV) off on average, mostly too small, which passes our bar of 25%. LAK's and HSE06's were 12% off. In amorphous InGaZnO₄, ZnGa₂O₄ and ZnAl₂O₄, seven separations of O 1s from a metal's line, less the same in that metal's own oxide, were 92% (0.23 eV) off in r²SCAN, which misses that bar, though the sources themselves scatter by 0.1 to 0.3 eV. The shifts of metal–metal bonds in GaSe and InSe had the right sign and were 33% too small, but are too few for a test. No shift at a vacancy or a hydride was checked."], "members": [{"member": "cell 1, site 100", "note": "Its form is of a sort that usually isn't the lowest at this charge.", "r²SCAN": -1.0}, {"member": "cell 1, site 114", "note": "Its form leaves a lasting rearrangement of the film. Its form is of a sort that usually isn't the lowest at this charge.", "r²SCAN": 1.0}, {"member": "cell 1, site 120", "note": "Its form is of a sort that usually isn't the lowest at this charge.", "r²SCAN": 0.0}, {"member": "cell 1, site 140", "note": "Its form leaves a lasting rearrangement of the film. Its form is of a sort that usually isn't the lowest at this charge.", "r²SCAN": 0.0}, {"member": "cell 2, site 106", "note": "Its form is of a sort that usually isn't the lowest at this charge.", "r²SCAN": -3.0}, {"member": "cell 2, site 154", "note": "Its form leaves a lasting rearrangement of the film. Its form is of a sort that usually isn't the lowest at this charge.", "r²SCAN": -2.0}, {"member": "cell 2, site 90", "note": "Its form is of a sort that usually isn't the lowest at this charge.", "r²SCAN": -1.0}, {"member": "cell 2, site 92", "note": "Its form is of a sort that usually isn't the lowest at this charge.", "r²SCAN": -3.0}, {"member": "cell 3, site 111", "note": "Its form leaves a lasting rearrangement of the film. Its form is of a sort that usually isn't the lowest at this charge.", "r²SCAN": 0.0}, {"member": "cell 3, site 115", "note": "Its form leaves a lasting rearrangement of the film. Its form is of a sort that usually isn't the lowest at this charge.", "r²SCAN": 0.0}, {"member": "cell 3, site 72", "note": "Its form is of a sort that usually isn't the lowest at this charge.", "r²SCAN": 0.0}, {"member": "cell 3, site 85", "note": "Its form is of a sort that usually isn't the lowest at this charge.", "r²SCAN": -1.0}, {"member": "cell 4, site 108", "note": "Its form leaves a lasting rearrangement of the film. Its form is of a sort that usually isn't the lowest at this charge.", "r²SCAN": -1.0}, {"member": "cell 4, site 151", "note": "Its form leaves a lasting rearrangement of the film. Its form is of a sort that usually isn't the lowest at this charge.", "r²SCAN": 1.0}, {"member": "cell 4, site 88", "note": "Its form leaves a lasting rearrangement of the film. Its form is of a sort that usually isn't the lowest at this charge.", "r²SCAN": -1.0}, {"member": "cell 4, site 98", "note": "Its form is of a sort that usually isn't the lowest at this charge.", "r²SCAN": -1.0}, {"member": "cell 5, site 112", "note": "Its form leaves a lasting rearrangement of the film. Its form is of a sort that usually isn't the lowest at this charge.", "r²SCAN": 1.0}, {"member": "cell 5, site 127", "note": "Its form is of a sort that usually isn't the lowest at this charge.", "r²SCAN": 0.0}, {"member": "cell 5, site 73", "note": "Its form leaves a lasting rearrangement of the film. Its form is of a sort that usually isn't the lowest at this charge.", "r²SCAN": 0.0}, {"member": "cell 5, site 91", "note": "Its form is of a sort that usually isn't the lowest at this charge.", "r²SCAN": 0.0}, {"member": "cell 6, site 120", "note": "Its form is of a sort that usually isn't the lowest at this charge.", "r²SCAN": 0.0}, {"member": "cell 6, site 148", "note": "Its form leaves a lasting rearrangement of the film. Its form is of a sort that usually isn't the lowest at this charge.", "r²SCAN": 0.0}, {"member": "cell 6, site 88", "note": "Its form leaves a lasting rearrangement of the film. Its form is of a sort that usually isn't the lowest at this charge.", "r²SCAN": 0.0}, {"member": "cell 7, site 105", "note": "Its form is of a sort that usually isn't the lowest at this charge.", "r²SCAN": -1.0}, {"member": "cell 7, site 114", "note": "Its form leaves a lasting rearrangement of the film. Its form is of a sort that usually isn't the lowest at this charge.", "r²SCAN": 0.0}, {"member": "cell 7, site 75", "note": "Its form leaves a lasting rearrangement of the film. Its form is of a sort that usually isn't the lowest at this charge.", "r²SCAN": -1.0}, {"member": "cell 7, site 81", "note": "Its form leaves a lasting rearrangement of the film. Its form is of a sort that usually isn't the lowest at this charge.", "r²SCAN": 0.0}, {"member": "cell 8, site 120", "note": "Its form is of a sort that usually isn't the lowest at this charge.", "r²SCAN": 0.0}, {"member": "cell 8, site 156", "note": "Its form is of a sort that usually isn't the lowest at this charge.", "r²SCAN": 1.0}, {"member": "cell 8, site 166", "note": "Its form leaves a lasting rearrangement of the film. Its form is of a sort that usually isn't the lowest at this charge.", "r²SCAN": 0.0}, {"member": "cell 8, site 93", "note": "Its form leaves a lasting rearrangement of the film. Its form is of a sort that usually isn't the lowest at this charge.", "r²SCAN": 2.0}]}, {"quantity": "the change from the perfect film in the mean initial-state shift of the O other than a hydroxyl's within 4 Å of the defect at charge −1 (with two electrons trapped on metals), in eV", "methods_and_checks": ["Plane-wave PAW DFT in VASP 6.6.1, with the potentials In_d, Ga_d_GW, Zn, O and H, at 450 eV, in a periodic amorphous cell of about 72 metal atoms, made self-consistent at the one k-point (¼, ¼, ¼). Each run begins with a rough one in PBEsol, which in a charged cell gives a BRMIX warning, as it starts from neutral atoms. Every run is a single point at a structure that r²SCAN relaxed in our DFT code, in a cell that a learned potential had quenched. A defect's structure is a minimum from a search about one site. It needn't be the lowest there, nor its charge the stable one. The cell has one defect for about 100 O, and a uniform background cancels any charge. Its O are matched to the perfect film's by the least movement, which also names any vacant site, and a distance from the defect is from the nearest of that site and its H. r²SCAN and LAK are meta-GGAs, and HSE06 is a screened hybrid. A shift is a core electron's binding energy, as XPS sees it, less its element's mean in the perfect cell. An initial-state shift has no hole, and is that of the depth of r²SCAN's 1s level, for the metals too. A shift with the hole comes from the cost in total energy of taking an electron from one atom's O 1s, In 3d, Ga 2p or Zn 2p shell and out of the cell, while the valence electrons relax, without spin, and the atoms and the other core electrons are held. That cost less the 1s level's depth is set against its mean over eight O, or two atoms of that metal, drawn at random from the perfect cell, and the difference is added to the initial-state shift. A defect's cell is aligned with the perfect one on the levels of the half of the atoms that lie furthest from the defect. The atoms described are any hydroxyl's O, the nearest metal to any H on metal and, where electrons are trapped, the nearby metal or pair of metals whose spheres gain most s electrons in r²SCAN. Beside an H, those must also match the metals that hold the electrons in our DFT code. If that leaves no O or no metal, the most changed one is added, which is that within 4 Å whose 1s level the defect moves most, up or down. In, Ga and Zn count as bonded to O within 2.65, 2.35 and 2.5 Å, and to H within 2.45, 2.2 and 2.25, and H to O within 1.3. An initial-state shift can have the wrong sign beside a defect: in our first 450 or so defects, r²SCAN's hole added 0.4 to 1.0 eV at a hydroxyl, and took 0.3 to 1.0 eV from a metal with trapped electrons, 0.2 ± 0.1 from a hydride's metal and 0.1 ± 0.2 from an O beside a vacancy. Beside a charged defect that was alone, with no free carriers, the shifts would be roughly 0.2 eV higher for each positive charge and lower for each negative one, which can be 100% of them, and that isn't added. The few drawn atoms leave the zero of the shifts with a hole unsure by about 0.04 eV, or 8% of a shift of 0.5 eV. In five defects' cells, a cutoff of 600 eV or four k-points moved r²SCAN's shifts by at most 0.01 eV, or 2% of their mean size. Between gases, such shifts were within about 5% of those of PySCF with all electrons, though each metal had only two or three gases. No larger cell was tried, and no second code has repeated a film. Against hydroxyls' measured O 1s shifts in eight crystalline hydroxides and oxyhydroxides, r²SCAN's were 14% (0.16 eV) off on average, mostly too small, which passes our bar of 25%. LAK's and HSE06's were 12% off. In amorphous InGaZnO₄, ZnGa₂O₄ and ZnAl₂O₄, seven separations of O 1s from a metal's line, less the same in that metal's own oxide, were 92% (0.23 eV) off in r²SCAN, which misses that bar, though the sources themselves scatter by 0.1 to 0.3 eV. The shifts of metal–metal bonds in GaSe and InSe had the right sign and were 33% too small, but are too few for a test. No shift at a vacancy or a hydride was checked."], "members": [{"member": "cell 1, site 100", "note": "Its form leaves a lasting rearrangement of the film. Its form is of a sort that in HSE06 is almost never as stable as charge +1, except in Ga-rich films with no In.", "r²SCAN": -0.17}, {"member": "cell 1, site 114", "note": "Its form leaves a lasting rearrangement of the film. Its form is of a sort that in HSE06 is almost never as stable as charge +1, except in Ga-rich films with no In.", "r²SCAN": 0.19}, {"member": "cell 1, site 120", "note": "Its form is shallow in r²SCAN, and may ionise in a larger cell. Its form lies over another that a wider search found at its site. Its form is of a sort that in HSE06 is almost never as stable as charge +1, except in Ga-rich films with no In.", "r²SCAN": -0.05}, {"member": "cell 1, site 140", "note": "Its form is shallow in r²SCAN, and may ionise in a larger cell. Its form leaves a lasting rearrangement of the film. Its form is of a sort that in HSE06 is almost never as stable as charge +1, except in Ga-rich films with no In.", "r²SCAN": 0.04}, {"member": "cell 2, site 106", "note": "Its form leaves a lasting rearrangement of the film. Its form is of a sort that in HSE06 is almost never as stable as charge +1, except in Ga-rich films with no In.", "r²SCAN": -0.01}, {"member": "cell 2, site 154", "note": "Its form is shallow in r²SCAN, and may ionise in a larger cell. Its form lies over another that a wider search found at its site. Its form is of a sort that in HSE06 is almost never as stable as charge +1, except in Ga-rich films with no In.", "r²SCAN": -0.03}, {"member": "cell 2, site 90", "note": "Its form leaves a lasting rearrangement of the film. Its form is of a sort that in HSE06 is almost never as stable as charge +1, except in Ga-rich films with no In.", "r²SCAN": 0.28}, {"member": "cell 2, site 92", "note": "Its form is shallow in r²SCAN, and may ionise in a larger cell. Its form is of a sort that in HSE06 is almost never as stable as charge +1, except in Ga-rich films with no In.", "r²SCAN": -0.08}, {"member": "cell 3, site 111", "note": "Its form leaves a lasting rearrangement of the film. Its form is of a sort that in HSE06 is almost never as stable as charge +1, except in Ga-rich films with no In.", "r²SCAN": -0.06}, {"member": "cell 3, site 115", "note": "Its form is shallow in r²SCAN, and may ionise in a larger cell. Its form leaves a lasting rearrangement of the film. Its form lies over another that a wider search found at its site. Its form is of a sort that in HSE06 is almost never as stable as charge +1, except in Ga-rich films with no In.", "r²SCAN": 0.23}, {"member": "cell 3, site 72", "note": "Its form is shallow in r²SCAN, and may ionise in a larger cell. Its form is of a sort that in HSE06 is almost never as stable as charge +1, except in Ga-rich films with no In.", "r²SCAN": -0.02}, {"member": "cell 3, site 85", "note": "Its form leaves a lasting rearrangement of the film. Its form is of a sort that in HSE06 is almost never as stable as charge +1, except in Ga-rich films with no In.", "r²SCAN": -0.06}, {"member": "cell 4, site 108", "note": "Its form is shallow in r²SCAN, and may ionise in a larger cell. Its form leaves a lasting rearrangement of the film. Its form is of a sort that in HSE06 is almost never as stable as charge +1, except in Ga-rich films with no In."}, {"member": "cell 4, site 151", "note": "Its form leaves a lasting rearrangement of the film. Its form is of a sort that in HSE06 is almost never as stable as charge +1, except in Ga-rich films with no In.", "r²SCAN": -0.05}, {"member": "cell 4, site 88", "note": "Its form is shallow in r²SCAN, and may ionise in a larger cell. Its form is of a sort that in HSE06 is almost never as stable as charge +1, except in Ga-rich films with no In.", "r²SCAN": -0.04}, {"member": "cell 4, site 98", "note": "Its form lies over another that a wider search found at its site. Its form is of a sort that in HSE06 is almost never as stable as charge +1, except in Ga-rich films with no In.", "r²SCAN": -0.15}, {"member": "cell 5, site 112", "note": "Its form leaves a lasting rearrangement of the film. Its form is of a sort that in HSE06 is almost never as stable as charge +1, except in Ga-rich films with no In.", "r²SCAN": -0.06}, {"member": "cell 5, site 127", "note": "Its form leaves a lasting rearrangement of the film. Its form is of a sort that in HSE06 is almost never as stable as charge +1, except in Ga-rich films with no In. Its form relaxes to another structure in HSE06.", "r²SCAN": -0.12}, {"member": "cell 5, site 73", "note": "Its form is of a sort that in HSE06 is almost never as stable as charge +1, except in Ga-rich films with no In.", "r²SCAN": 0.13}, {"member": "cell 5, site 91", "note": "Its form is of a sort that in HSE06 is almost never as stable as charge +1, except in Ga-rich films with no In.", "r²SCAN": -0.32}, {"member": "cell 6, site 120", "note": "Its form is shallow in r²SCAN, and may ionise in a larger cell. Its form leaves a lasting rearrangement of the film. Its form is of a sort that in HSE06 is almost never as stable as charge +1, except in Ga-rich films with no In."}, {"member": "cell 6, site 148", "note": "Its form is shallow in r²SCAN, and may ionise in a larger cell. Its form is of a sort that in HSE06 is almost never as stable as charge +1, except in Ga-rich films with no In.", "r²SCAN": 0.07}, {"member": "cell 6, site 88", "note": "Its form is shallow in r²SCAN, and may ionise in a larger cell. Its form is of a sort that in HSE06 is almost never as stable as charge +1, except in Ga-rich films with no In."}, {"member": "cell 6, site 91", "note": "Its form is shallow in r²SCAN, and may ionise in a larger cell. Its form leaves a lasting rearrangement of the film. Its form is of a sort that in HSE06 is almost never as stable as charge +1, except in Ga-rich films with no In."}, {"member": "cell 7, site 105", "note": "Its form is shallow in r²SCAN, and may ionise in a larger cell. Its form leaves a lasting rearrangement of the film. Its form is of a sort that in HSE06 is almost never as stable as charge +1, except in Ga-rich films with no In.", "r²SCAN": -0.04}, {"member": "cell 7, site 114", "note": "Its form lies over another that a wider search found at its site. Its form is of a sort that in HSE06 is almost never as stable as charge +1, except in Ga-rich films with no In.", "r²SCAN": -0.05}, {"member": "cell 7, site 75", "note": "Its form leaves a lasting rearrangement of the film. Its form lies over another that a wider search found at its site. Its form is of a sort that in HSE06 is almost never as stable as charge +1, except in Ga-rich films with no In.", "r²SCAN": 0.02}, {"member": "cell 7, site 81", "note": "Its form is of a sort that in HSE06 is almost never as stable as charge +1, except in Ga-rich films with no In.", "r²SCAN": -0.01}, {"member": "cell 8, site 120", "note": "Its form leaves a lasting rearrangement of the film. Its form is of a sort that in HSE06 is almost never as stable as charge +1, except in Ga-rich films with no In.", "r²SCAN": -0.13}, {"member": "cell 8, site 156", "note": "Its form is shallow in r²SCAN, and may ionise in a larger cell. Its form leaves a lasting rearrangement of the film. Its form lies over another that a wider search found at its site. Its form is of a sort that in HSE06 is almost never as stable as charge +1, except in Ga-rich films with no In.", "r²SCAN": 0.03}, {"member": "cell 8, site 156, from a search of the whole cell", "note": "Its form leaves a lasting rearrangement of the film. Its form is of a sort that in HSE06 is almost never as stable as charge +1, except in Ga-rich films with no In.", "r²SCAN": -0.03}, {"member": "cell 8, site 166", "note": "Its form is shallow in r²SCAN, and may ionise in a larger cell. Its form leaves a lasting rearrangement of the film. Its form is of a sort that in HSE06 is almost never as stable as charge +1, except in Ga-rich films with no In.", "r²SCAN": -0.02}, {"member": "cell 8, site 93", "note": "Its form is shallow in r²SCAN, and may ionise in a larger cell. Its form is of a sort that in HSE06 is almost never as stable as charge +1, except in Ga-rich films with no In.", "r²SCAN": -0.08}]}, {"quantity": "the change from the perfect film in the number of the cell's O other than a hydroxyl's with an initial-state shift of over +0.8 eV at charge −1 (with two electrons trapped on metals)", "methods_and_checks": ["Plane-wave PAW DFT in VASP 6.6.1, with the potentials In_d, Ga_d_GW, Zn, O and H, at 450 eV, in a periodic amorphous cell of about 72 metal atoms, made self-consistent at the one k-point (¼, ¼, ¼). Each run begins with a rough one in PBEsol, which in a charged cell gives a BRMIX warning, as it starts from neutral atoms. Every run is a single point at a structure that r²SCAN relaxed in our DFT code, in a cell that a learned potential had quenched. A defect's structure is a minimum from a search about one site. It needn't be the lowest there, nor its charge the stable one. The cell has one defect for about 100 O, and a uniform background cancels any charge. Its O are matched to the perfect film's by the least movement, which also names any vacant site, and a distance from the defect is from the nearest of that site and its H. r²SCAN and LAK are meta-GGAs, and HSE06 is a screened hybrid. A shift is a core electron's binding energy, as XPS sees it, less its element's mean in the perfect cell. An initial-state shift has no hole, and is that of the depth of r²SCAN's 1s level, for the metals too. A shift with the hole comes from the cost in total energy of taking an electron from one atom's O 1s, In 3d, Ga 2p or Zn 2p shell and out of the cell, while the valence electrons relax, without spin, and the atoms and the other core electrons are held. That cost less the 1s level's depth is set against its mean over eight O, or two atoms of that metal, drawn at random from the perfect cell, and the difference is added to the initial-state shift. A defect's cell is aligned with the perfect one on the levels of the half of the atoms that lie furthest from the defect. The atoms described are any hydroxyl's O, the nearest metal to any H on metal and, where electrons are trapped, the nearby metal or pair of metals whose spheres gain most s electrons in r²SCAN. Beside an H, those must also match the metals that hold the electrons in our DFT code. If that leaves no O or no metal, the most changed one is added, which is that within 4 Å whose 1s level the defect moves most, up or down. In, Ga and Zn count as bonded to O within 2.65, 2.35 and 2.5 Å, and to H within 2.45, 2.2 and 2.25, and H to O within 1.3. An initial-state shift can have the wrong sign beside a defect: in our first 450 or so defects, r²SCAN's hole added 0.4 to 1.0 eV at a hydroxyl, and took 0.3 to 1.0 eV from a metal with trapped electrons, 0.2 ± 0.1 from a hydride's metal and 0.1 ± 0.2 from an O beside a vacancy. Beside a charged defect that was alone, with no free carriers, the shifts would be roughly 0.2 eV higher for each positive charge and lower for each negative one, which can be 100% of them, and that isn't added. The few drawn atoms leave the zero of the shifts with a hole unsure by about 0.04 eV, or 8% of a shift of 0.5 eV. In five defects' cells, a cutoff of 600 eV or four k-points moved r²SCAN's shifts by at most 0.01 eV, or 2% of their mean size. Between gases, such shifts were within about 5% of those of PySCF with all electrons, though each metal had only two or three gases. No larger cell was tried, and no second code has repeated a film. Against hydroxyls' measured O 1s shifts in eight crystalline hydroxides and oxyhydroxides, r²SCAN's were 14% (0.16 eV) off on average, mostly too small, which passes our bar of 25%. LAK's and HSE06's were 12% off. In amorphous InGaZnO₄, ZnGa₂O₄ and ZnAl₂O₄, seven separations of O 1s from a metal's line, less the same in that metal's own oxide, were 92% (0.23 eV) off in r²SCAN, which misses that bar, though the sources themselves scatter by 0.1 to 0.3 eV. The shifts of metal–metal bonds in GaSe and InSe had the right sign and were 33% too small, but are too few for a test. No shift at a vacancy or a hydride was checked."], "members": [{"member": "cell 1, site 100", "note": "Its form leaves a lasting rearrangement of the film. Its form is of a sort that in HSE06 is almost never as stable as charge +1, except in Ga-rich films with no In.", "r²SCAN": 0.0}, {"member": "cell 1, site 114", "note": "Its form leaves a lasting rearrangement of the film. Its form is of a sort that in HSE06 is almost never as stable as charge +1, except in Ga-rich films with no In.", "r²SCAN": 0.0}, {"member": "cell 1, site 120", "note": "Its form is shallow in r²SCAN, and may ionise in a larger cell. Its form lies over another that a wider search found at its site. Its form is of a sort that in HSE06 is almost never as stable as charge +1, except in Ga-rich films with no In.", "r²SCAN": 0.0}, {"member": "cell 1, site 140", "note": "Its form is shallow in r²SCAN, and may ionise in a larger cell. Its form leaves a lasting rearrangement of the film. Its form is of a sort that in HSE06 is almost never as stable as charge +1, except in Ga-rich films with no In.", "r²SCAN": -1.0}, {"member": "cell 2, site 106", "note": "Its form leaves a lasting rearrangement of the film. Its form is of a sort that in HSE06 is almost never as stable as charge +1, except in Ga-rich films with no In.", "r²SCAN": -3.0}, {"member": "cell 2, site 154", "note": "Its form is shallow in r²SCAN, and may ionise in a larger cell. Its form lies over another that a wider search found at its site. Its form is of a sort that in HSE06 is almost never as stable as charge +1, except in Ga-rich films with no In.", "r²SCAN": -2.0}, {"member": "cell 2, site 90", "note": "Its form leaves a lasting rearrangement of the film. Its form is of a sort that in HSE06 is almost never as stable as charge +1, except in Ga-rich films with no In.", "r²SCAN": -2.0}, {"member": "cell 2, site 92", "note": "Its form is shallow in r²SCAN, and may ionise in a larger cell. Its form is of a sort that in HSE06 is almost never as stable as charge +1, except in Ga-rich films with no In.", "r²SCAN": 0.0}, {"member": "cell 3, site 111", "note": "Its form leaves a lasting rearrangement of the film. Its form is of a sort that in HSE06 is almost never as stable as charge +1, except in Ga-rich films with no In.", "r²SCAN": 2.0}, {"member": "cell 3, site 115", "note": "Its form is shallow in r²SCAN, and may ionise in a larger cell. Its form leaves a lasting rearrangement of the film. Its form lies over another that a wider search found at its site. Its form is of a sort that in HSE06 is almost never as stable as charge +1, except in Ga-rich films with no In.", "r²SCAN": 0.0}, {"member": "cell 3, site 72", "note": "Its form is shallow in r²SCAN, and may ionise in a larger cell. Its form is of a sort that in HSE06 is almost never as stable as charge +1, except in Ga-rich films with no In.", "r²SCAN": 1.0}, {"member": "cell 3, site 85", "note": "Its form leaves a lasting rearrangement of the film. Its form is of a sort that in HSE06 is almost never as stable as charge +1, except in Ga-rich films with no In.", "r²SCAN": 0.0}, {"member": "cell 4, site 108", "note": "Its form is shallow in r²SCAN, and may ionise in a larger cell. Its form leaves a lasting rearrangement of the film. Its form is of a sort that in HSE06 is almost never as stable as charge +1, except in Ga-rich films with no In.", "r²SCAN": 0.0}, {"member": "cell 4, site 151", "note": "Its form leaves a lasting rearrangement of the film. Its form is of a sort that in HSE06 is almost never as stable as charge +1, except in Ga-rich films with no In.", "r²SCAN": 0.0}, {"member": "cell 4, site 88", "note": "Its form is shallow in r²SCAN, and may ionise in a larger cell. Its form is of a sort that in HSE06 is almost never as stable as charge +1, except in Ga-rich films with no In.", "r²SCAN": -1.0}, {"member": "cell 4, site 98", "note": "Its form lies over another that a wider search found at its site. Its form is of a sort that in HSE06 is almost never as stable as charge +1, except in Ga-rich films with no In.", "r²SCAN": -2.0}, {"member": "cell 5, site 112", "note": "Its form leaves a lasting rearrangement of the film. Its form is of a sort that in HSE06 is almost never as stable as charge +1, except in Ga-rich films with no In.", "r²SCAN": 1.0}, {"member": "cell 5, site 127", "note": "Its form leaves a lasting rearrangement of the film. Its form is of a sort that in HSE06 is almost never as stable as charge +1, except in Ga-rich films with no In. Its form relaxes to another structure in HSE06.", "r²SCAN": 0.0}, {"member": "cell 5, site 73", "note": "Its form is of a sort that in HSE06 is almost never as stable as charge +1, except in Ga-rich films with no In.", "r²SCAN": 0.0}, {"member": "cell 5, site 91", "note": "Its form is of a sort that in HSE06 is almost never as stable as charge +1, except in Ga-rich films with no In.", "r²SCAN": 0.0}, {"member": "cell 6, site 120", "note": "Its form is shallow in r²SCAN, and may ionise in a larger cell. Its form leaves a lasting rearrangement of the film. Its form is of a sort that in HSE06 is almost never as stable as charge +1, except in Ga-rich films with no In.", "r²SCAN": -1.0}, {"member": "cell 6, site 148", "note": "Its form is shallow in r²SCAN, and may ionise in a larger cell. Its form is of a sort that in HSE06 is almost never as stable as charge +1, except in Ga-rich films with no In.", "r²SCAN": 0.0}, {"member": "cell 6, site 88", "note": "Its form is shallow in r²SCAN, and may ionise in a larger cell. Its form is of a sort that in HSE06 is almost never as stable as charge +1, except in Ga-rich films with no In.", "r²SCAN": -1.0}, {"member": "cell 6, site 91", "note": "Its form is shallow in r²SCAN, and may ionise in a larger cell. Its form leaves a lasting rearrangement of the film. Its form is of a sort that in HSE06 is almost never as stable as charge +1, except in Ga-rich films with no In.", "r²SCAN": -1.0}, {"member": "cell 7, site 105", "note": "Its form is shallow in r²SCAN, and may ionise in a larger cell. Its form leaves a lasting rearrangement of the film. Its form is of a sort that in HSE06 is almost never as stable as charge +1, except in Ga-rich films with no In.", "r²SCAN": 1.0}, {"member": "cell 7, site 114", "note": "Its form lies over another that a wider search found at its site. Its form is of a sort that in HSE06 is almost never as stable as charge +1, except in Ga-rich films with no In.", "r²SCAN": 1.0}, {"member": "cell 7, site 75", "note": "Its form leaves a lasting rearrangement of the film. Its form lies over another that a wider search found at its site. Its form is of a sort that in HSE06 is almost never as stable as charge +1, except in Ga-rich films with no In.", "r²SCAN": -1.0}, {"member": "cell 7, site 81", "note": "Its form is of a sort that in HSE06 is almost never as stable as charge +1, except in Ga-rich films with no In.", "r²SCAN": -1.0}, {"member": "cell 8, site 120", "note": "Its form leaves a lasting rearrangement of the film. Its form is of a sort that in HSE06 is almost never as stable as charge +1, except in Ga-rich films with no In.", "r²SCAN": 0.0}, {"member": "cell 8, site 156", "note": "Its form is shallow in r²SCAN, and may ionise in a larger cell. Its form leaves a lasting rearrangement of the film. Its form lies over another that a wider search found at its site. Its form is of a sort that in HSE06 is almost never as stable as charge +1, except in Ga-rich films with no In.", "r²SCAN": 2.0}, {"member": "cell 8, site 156, from a search of the whole cell", "note": "Its form leaves a lasting rearrangement of the film. Its form is of a sort that in HSE06 is almost never as stable as charge +1, except in Ga-rich films with no In.", "r²SCAN": 0.0}, {"member": "cell 8, site 166", "note": "Its form is shallow in r²SCAN, and may ionise in a larger cell. Its form leaves a lasting rearrangement of the film. Its form is of a sort that in HSE06 is almost never as stable as charge +1, except in Ga-rich films with no In.", "r²SCAN": 0.0}, {"member": "cell 8, site 93", "note": "Its form is shallow in r²SCAN, and may ionise in a larger cell. Its form is of a sort that in HSE06 is almost never as stable as charge +1, except in Ga-rich films with no In.", "r²SCAN": 2.0}]}, {"quantity": "the change from the perfect film in the mean initial-state shift of the O other than a hydroxyl's within 4 Å of the defect at charge +1, in eV", "methods_and_checks": ["Plane-wave PAW DFT in VASP 6.6.1, with the potentials In_d, Ga_d_GW, Zn, O and H, at 450 eV, in a periodic amorphous cell of about 72 metal atoms, made self-consistent at the one k-point (¼, ¼, ¼). Each run begins with a rough one in PBEsol, which in a charged cell gives a BRMIX warning, as it starts from neutral atoms. Every run is a single point at a structure that r²SCAN relaxed in our DFT code, in a cell that a learned potential had quenched. A defect's structure is a minimum from a search about one site. It needn't be the lowest there, nor its charge the stable one. The cell has one defect for about 100 O, and a uniform background cancels any charge. Its O are matched to the perfect film's by the least movement, which also names any vacant site, and a distance from the defect is from the nearest of that site and its H. r²SCAN and LAK are meta-GGAs, and HSE06 is a screened hybrid. A shift is a core electron's binding energy, as XPS sees it, less its element's mean in the perfect cell. An initial-state shift has no hole, and is that of the depth of r²SCAN's 1s level, for the metals too. A shift with the hole comes from the cost in total energy of taking an electron from one atom's O 1s, In 3d, Ga 2p or Zn 2p shell and out of the cell, while the valence electrons relax, without spin, and the atoms and the other core electrons are held. That cost less the 1s level's depth is set against its mean over eight O, or two atoms of that metal, drawn at random from the perfect cell, and the difference is added to the initial-state shift. A defect's cell is aligned with the perfect one on the levels of the half of the atoms that lie furthest from the defect. The atoms described are any hydroxyl's O, the nearest metal to any H on metal and, where electrons are trapped, the nearby metal or pair of metals whose spheres gain most s electrons in r²SCAN. Beside an H, those must also match the metals that hold the electrons in our DFT code. If that leaves no O or no metal, the most changed one is added, which is that within 4 Å whose 1s level the defect moves most, up or down. In, Ga and Zn count as bonded to O within 2.65, 2.35 and 2.5 Å, and to H within 2.45, 2.2 and 2.25, and H to O within 1.3. An initial-state shift can have the wrong sign beside a defect: in our first 450 or so defects, r²SCAN's hole added 0.4 to 1.0 eV at a hydroxyl, and took 0.3 to 1.0 eV from a metal with trapped electrons, 0.2 ± 0.1 from a hydride's metal and 0.1 ± 0.2 from an O beside a vacancy. Beside a charged defect that was alone, with no free carriers, the shifts would be roughly 0.2 eV higher for each positive charge and lower for each negative one, which can be 100% of them, and that isn't added. The few drawn atoms leave the zero of the shifts with a hole unsure by about 0.04 eV, or 8% of a shift of 0.5 eV. In five defects' cells, a cutoff of 600 eV or four k-points moved r²SCAN's shifts by at most 0.01 eV, or 2% of their mean size. Between gases, such shifts were within about 5% of those of PySCF with all electrons, though each metal had only two or three gases. No larger cell was tried, and no second code has repeated a film. Against hydroxyls' measured O 1s shifts in eight crystalline hydroxides and oxyhydroxides, r²SCAN's were 14% (0.16 eV) off on average, mostly too small, which passes our bar of 25%. LAK's and HSE06's were 12% off. In amorphous InGaZnO₄, ZnGa₂O₄ and ZnAl₂O₄, seven separations of O 1s from a metal's line, less the same in that metal's own oxide, were 92% (0.23 eV) off in r²SCAN, which misses that bar, though the sources themselves scatter by 0.1 to 0.3 eV. The shifts of metal–metal bonds in GaSe and InSe had the right sign and were 33% too small, but are too few for a test. No shift at a vacancy or a hydride was checked."], "members": [{"member": "cell 1, site 100", "note": "Its form leaves a lasting rearrangement of the film. Its form lies over another that a wider search found at its site.", "r²SCAN": 0.0}, {"member": "cell 1, site 100, from a later search", "r²SCAN": 0.11}, {"member": "cell 1, site 114", "note": "Its form leaves a lasting rearrangement of the film. Its form lies over another that a wider search found at its site.", "r²SCAN": 0.07}, {"member": "cell 1, site 114, from a later search", "note": "Its form leaves a lasting rearrangement of the film.", "r²SCAN": -0.07}, {"member": "cell 1, site 120", "r²SCAN": 0.13}, {"member": "cell 1, site 140", "note": "Its form leaves a lasting rearrangement of the film.", "r²SCAN": 0.04}, {"member": "cell 2, site 106", "note": "Its form leaves a lasting rearrangement of the film.", "r²SCAN": 0.06}, {"member": "cell 2, site 154", "note": "Its form lies over another that a wider search found at its site."}, {"member": "cell 2, site 90", "note": "Its form leaves a lasting rearrangement of the film. Its form lies over another that a wider search found at its site.", "r²SCAN": 0.02}, {"member": "cell 2, site 92", "note": "Its form leaves a lasting rearrangement of the film.", "r²SCAN": -0.01}, {"member": "cell 3, site 111", "note": "Its form leaves a lasting rearrangement of the film.", "r²SCAN": 0.15}, {"member": "cell 3, site 115", "r²SCAN": 0.13}, {"member": "cell 3, site 85", "note": "Its form leaves a lasting rearrangement of the film.", "r²SCAN": -0.06}, {"member": "cell 4, site 108", "r²SCAN": 0.01}, {"member": "cell 4, site 151", "r²SCAN": 0.09}, {"member": "cell 4, site 88", "r²SCAN": 0.13}, {"member": "cell 4, site 98", "r²SCAN": 0.09}, {"member": "cell 5, site 112", "r²SCAN": 0.05}, {"member": "cell 5, site 127", "r²SCAN": 0.12}, {"member": "cell 5, site 73", "note": "Its form lies over another that a wider search found at its site.", "r²SCAN": 0.11}, {"member": "cell 5, site 73, from a later search", "note": "Its form leaves a lasting rearrangement of the film.", "r²SCAN": -0.02}, {"member": "cell 6, site 120", "r²SCAN": 0.07}, {"member": "cell 6, site 148", "r²SCAN": 0.03}, {"member": "cell 6, site 88", "r²SCAN": 0.21}, {"member": "cell 6, site 91"}, {"member": "cell 7, site 105", "note": "Its form leaves a lasting rearrangement of the film.", "r²SCAN": 0.03}, {"member": "cell 7, site 114", "note": "Its form leaves a lasting rearrangement of the film.", "r²SCAN": 0.09}, {"member": "cell 7, site 75", "r²SCAN": 0.06}, {"member": "cell 7, site 81", "r²SCAN": -0.07}, {"member": "cell 8, site 120", "r²SCAN": 0.08}, {"member": "cell 8, site 156", "r²SCAN": 0.02}, {"member": "cell 8, site 166", "r²SCAN": 0.09}, {"member": "cell 8, site 93", "r²SCAN": 0.07}]}, {"quantity": "the change from the perfect film in the number of the cell's O other than a hydroxyl's with an initial-state shift of over +0.8 eV at charge +1", "methods_and_checks": ["Plane-wave PAW DFT in VASP 6.6.1, with the potentials In_d, Ga_d_GW, Zn, O and H, at 450 eV, in a periodic amorphous cell of about 72 metal atoms, made self-consistent at the one k-point (¼, ¼, ¼). Each run begins with a rough one in PBEsol, which in a charged cell gives a BRMIX warning, as it starts from neutral atoms. Every run is a single point at a structure that r²SCAN relaxed in our DFT code, in a cell that a learned potential had quenched. A defect's structure is a minimum from a search about one site. It needn't be the lowest there, nor its charge the stable one. The cell has one defect for about 100 O, and a uniform background cancels any charge. Its O are matched to the perfect film's by the least movement, which also names any vacant site, and a distance from the defect is from the nearest of that site and its H. r²SCAN and LAK are meta-GGAs, and HSE06 is a screened hybrid. A shift is a core electron's binding energy, as XPS sees it, less its element's mean in the perfect cell. An initial-state shift has no hole, and is that of the depth of r²SCAN's 1s level, for the metals too. A shift with the hole comes from the cost in total energy of taking an electron from one atom's O 1s, In 3d, Ga 2p or Zn 2p shell and out of the cell, while the valence electrons relax, without spin, and the atoms and the other core electrons are held. That cost less the 1s level's depth is set against its mean over eight O, or two atoms of that metal, drawn at random from the perfect cell, and the difference is added to the initial-state shift. A defect's cell is aligned with the perfect one on the levels of the half of the atoms that lie furthest from the defect. The atoms described are any hydroxyl's O, the nearest metal to any H on metal and, where electrons are trapped, the nearby metal or pair of metals whose spheres gain most s electrons in r²SCAN. Beside an H, those must also match the metals that hold the electrons in our DFT code. If that leaves no O or no metal, the most changed one is added, which is that within 4 Å whose 1s level the defect moves most, up or down. In, Ga and Zn count as bonded to O within 2.65, 2.35 and 2.5 Å, and to H within 2.45, 2.2 and 2.25, and H to O within 1.3. An initial-state shift can have the wrong sign beside a defect: in our first 450 or so defects, r²SCAN's hole added 0.4 to 1.0 eV at a hydroxyl, and took 0.3 to 1.0 eV from a metal with trapped electrons, 0.2 ± 0.1 from a hydride's metal and 0.1 ± 0.2 from an O beside a vacancy. Beside a charged defect that was alone, with no free carriers, the shifts would be roughly 0.2 eV higher for each positive charge and lower for each negative one, which can be 100% of them, and that isn't added. The few drawn atoms leave the zero of the shifts with a hole unsure by about 0.04 eV, or 8% of a shift of 0.5 eV. In five defects' cells, a cutoff of 600 eV or four k-points moved r²SCAN's shifts by at most 0.01 eV, or 2% of their mean size. Between gases, such shifts were within about 5% of those of PySCF with all electrons, though each metal had only two or three gases. No larger cell was tried, and no second code has repeated a film. Against hydroxyls' measured O 1s shifts in eight crystalline hydroxides and oxyhydroxides, r²SCAN's were 14% (0.16 eV) off on average, mostly too small, which passes our bar of 25%. LAK's and HSE06's were 12% off. In amorphous InGaZnO₄, ZnGa₂O₄ and ZnAl₂O₄, seven separations of O 1s from a metal's line, less the same in that metal's own oxide, were 92% (0.23 eV) off in r²SCAN, which misses that bar, though the sources themselves scatter by 0.1 to 0.3 eV. The shifts of metal–metal bonds in GaSe and InSe had the right sign and were 33% too small, but are too few for a test. No shift at a vacancy or a hydride was checked."], "members": [{"member": "cell 1, site 100", "note": "Its form leaves a lasting rearrangement of the film. Its form lies over another that a wider search found at its site.", "r²SCAN": 0.0}, {"member": "cell 1, site 100, from a later search", "r²SCAN": 0.0}, {"member": "cell 1, site 114", "note": "Its form leaves a lasting rearrangement of the film. Its form lies over another that a wider search found at its site.", "r²SCAN": 0.0}, {"member": "cell 1, site 114, from a later search", "note": "Its form leaves a lasting rearrangement of the film.", "r²SCAN": 0.0}, {"member": "cell 1, site 120", "r²SCAN": 1.0}, {"member": "cell 1, site 140", "note": "Its form leaves a lasting rearrangement of the film.", "r²SCAN": 0.0}, {"member": "cell 2, site 106", "note": "Its form leaves a lasting rearrangement of the film.", "r²SCAN": 0.0}, {"member": "cell 2, site 154", "note": "Its form lies over another that a wider search found at its site.", "r²SCAN": -1.0}, {"member": "cell 2, site 90", "note": "Its form leaves a lasting rearrangement of the film. Its form lies over another that a wider search found at its site.", "r²SCAN": -1.0}, {"member": "cell 2, site 92", "note": "Its form leaves a lasting rearrangement of the film.", "r²SCAN": -2.0}, {"member": "cell 3, site 111", "note": "Its form leaves a lasting rearrangement of the film.", "r²SCAN": 2.0}, {"member": "cell 3, site 115", "r²SCAN": 1.0}, {"member": "cell 3, site 85", "note": "Its form leaves a lasting rearrangement of the film.", "r²SCAN": 0.0}, {"member": "cell 4, site 108", "r²SCAN": 0.0}, {"member": "cell 4, site 151", "r²SCAN": -1.0}, {"member": "cell 4, site 88", "r²SCAN": 0.0}, {"member": "cell 4, site 98", "r²SCAN": -1.0}, {"member": "cell 5, site 112", "r²SCAN": 1.0}, {"member": "cell 5, site 127", "r²SCAN": 1.0}, {"member": "cell 5, site 73", "note": "Its form lies over another that a wider search found at its site.", "r²SCAN": 1.0}, {"member": "cell 5, site 73, from a later search", "note": "Its form leaves a lasting rearrangement of the film.", "r²SCAN": 0.0}, {"member": "cell 6, site 120", "r²SCAN": 1.0}, {"member": "cell 6, site 148", "r²SCAN": 0.0}, {"member": "cell 6, site 88", "r²SCAN": 1.0}, {"member": "cell 6, site 91", "r²SCAN": 1.0}, {"member": "cell 7, site 105", "note": "Its form leaves a lasting rearrangement of the film.", "r²SCAN": 0.0}, {"member": "cell 7, site 114", "note": "Its form leaves a lasting rearrangement of the film.", "r²SCAN": 0.0}, {"member": "cell 7, site 75", "r²SCAN": 0.0}, {"member": "cell 7, site 81", "r²SCAN": -2.0}, {"member": "cell 8, site 120", "r²SCAN": 0.0}, {"member": "cell 8, site 156", "r²SCAN": 2.0}, {"member": "cell 8, site 166", "r²SCAN": 2.0}, {"member": "cell 8, site 93", "r²SCAN": 3.0}]}, {"quantity": "the Ga 2p shift of the nearest metal to an H on metal at charge −1, with the hole, in eV", "methods_and_checks": ["Plane-wave PAW DFT in VASP 6.6.1, with the potentials In_d, Ga_d_GW, Zn, O and H, at 450 eV, in a periodic amorphous cell of about 72 metal atoms, made self-consistent at the one k-point (¼, ¼, ¼). Each run begins with a rough one in PBEsol, which in a charged cell gives a BRMIX warning, as it starts from neutral atoms. Every run is a single point at a structure that r²SCAN relaxed in our DFT code, in a cell that a learned potential had quenched. A defect's structure is a minimum from a search about one site. It needn't be the lowest there, nor its charge the stable one. The cell has one defect for about 100 O, and a uniform background cancels any charge. Its O are matched to the perfect film's by the least movement, which also names any vacant site, and a distance from the defect is from the nearest of that site and its H. r²SCAN and LAK are meta-GGAs, and HSE06 is a screened hybrid. A shift is a core electron's binding energy, as XPS sees it, less its element's mean in the perfect cell. An initial-state shift has no hole, and is that of the depth of r²SCAN's 1s level, for the metals too. A shift with the hole comes from the cost in total energy of taking an electron from one atom's O 1s, In 3d, Ga 2p or Zn 2p shell and out of the cell, while the valence electrons relax, without spin, and the atoms and the other core electrons are held. That cost less the 1s level's depth is set against its mean over eight O, or two atoms of that metal, drawn at random from the perfect cell, and the difference is added to the initial-state shift. A defect's cell is aligned with the perfect one on the levels of the half of the atoms that lie furthest from the defect. The atoms described are any hydroxyl's O, the nearest metal to any H on metal and, where electrons are trapped, the nearby metal or pair of metals whose spheres gain most s electrons in r²SCAN. Beside an H, those must also match the metals that hold the electrons in our DFT code. If that leaves no O or no metal, the most changed one is added, which is that within 4 Å whose 1s level the defect moves most, up or down. In, Ga and Zn count as bonded to O within 2.65, 2.35 and 2.5 Å, and to H within 2.45, 2.2 and 2.25, and H to O within 1.3. An initial-state shift can have the wrong sign beside a defect: in our first 450 or so defects, r²SCAN's hole added 0.4 to 1.0 eV at a hydroxyl, and took 0.3 to 1.0 eV from a metal with trapped electrons, 0.2 ± 0.1 from a hydride's metal and 0.1 ± 0.2 from an O beside a vacancy. Beside a charged defect that was alone, with no free carriers, the shifts would be roughly 0.2 eV higher for each positive charge and lower for each negative one, which can be 100% of them, and that isn't added. The few drawn atoms leave the zero of the shifts with a hole unsure by about 0.04 eV, or 8% of a shift of 0.5 eV. In five defects' cells, a cutoff of 600 eV or four k-points moved r²SCAN's shifts by at most 0.01 eV, or 2% of their mean size. Between gases, such shifts were within about 5% of those of PySCF with all electrons, though each metal had only two or three gases. No larger cell was tried, and no second code has repeated a film. Against hydroxyls' measured O 1s shifts in eight crystalline hydroxides and oxyhydroxides, r²SCAN's were 14% (0.16 eV) off on average, mostly too small, which passes our bar of 25%. LAK's and HSE06's were 12% off. In amorphous InGaZnO₄, ZnGa₂O₄ and ZnAl₂O₄, seven separations of O 1s from a metal's line, less the same in that metal's own oxide, were 92% (0.23 eV) off in r²SCAN, which misses that bar, though the sources themselves scatter by 0.1 to 0.3 eV. The shifts of metal–metal bonds in GaSe and InSe had the right sign and were 33% too small, but are too few for a test. No shift at a vacancy or a hydride was checked."], "members": [{"member": "cell 1, site 100, Ga 46 (4 O and 1 H)", "note": "Its form is of a sort that usually isn't the lowest at this charge.", "r²SCAN": -0.38, "LAK": -0.38, "HSE06": -0.38}, {"member": "cell 2, site 92, Ga 25 (3 O and 1 H)", "note": "Its form is of a sort that usually isn't the lowest at this charge.", "r²SCAN": -0.21, "LAK": -0.22, "HSE06": -0.2}, {"member": "cell 4, site 98, Ga 36 (4 O and 1 H)", "note": "Its form is of a sort that usually isn't the lowest at this charge.", "HSE06": -0.19}, {"member": "cell 6, site 88, Ga 41 (4 O and 1 H)", "note": "Its form leaves a lasting rearrangement of the film. Its form is of a sort that usually isn't the lowest at this charge.", "HSE06": -0.17}, {"member": "cell 7, site 105, Ga 38 (4 O and 1 H)", "note": "Its form is of a sort that usually isn't the lowest at this charge.", "r²SCAN": -0.24, "LAK": -0.22}, {"member": "cell 7, site 81, Ga 27 (3 O and 1 H)", "note": "Its form leaves a lasting rearrangement of the film. Its form is of a sort that usually isn't the lowest at this charge.", "r²SCAN": -0.09, "LAK": -0.09, "HSE06": -0.12}, {"member": "cell 8, site 156, Ga 36 (5 O and 1 H)", "note": "Its form is of a sort that usually isn't the lowest at this charge.", "r²SCAN": -0.42, "LAK": -0.42, "HSE06": -0.44}]}, {"quantity": "the In 3d shift of a metal with a share of the trapped electrons at charge −1 (with two electrons trapped on metals), with the hole, in eV", "methods_and_checks": ["Plane-wave PAW DFT in VASP 6.6.1, with the potentials In_d, Ga_d_GW, Zn, O and H, at 450 eV, in a periodic amorphous cell of about 72 metal atoms, made self-consistent at the one k-point (¼, ¼, ¼). Each run begins with a rough one in PBEsol, which in a charged cell gives a BRMIX warning, as it starts from neutral atoms. Every run is a single point at a structure that r²SCAN relaxed in our DFT code, in a cell that a learned potential had quenched. A defect's structure is a minimum from a search about one site. It needn't be the lowest there, nor its charge the stable one. The cell has one defect for about 100 O, and a uniform background cancels any charge. Its O are matched to the perfect film's by the least movement, which also names any vacant site, and a distance from the defect is from the nearest of that site and its H. r²SCAN and LAK are meta-GGAs, and HSE06 is a screened hybrid. A shift is a core electron's binding energy, as XPS sees it, less its element's mean in the perfect cell. An initial-state shift has no hole, and is that of the depth of r²SCAN's 1s level, for the metals too. A shift with the hole comes from the cost in total energy of taking an electron from one atom's O 1s, In 3d, Ga 2p or Zn 2p shell and out of the cell, while the valence electrons relax, without spin, and the atoms and the other core electrons are held. That cost less the 1s level's depth is set against its mean over eight O, or two atoms of that metal, drawn at random from the perfect cell, and the difference is added to the initial-state shift. A defect's cell is aligned with the perfect one on the levels of the half of the atoms that lie furthest from the defect. The atoms described are any hydroxyl's O, the nearest metal to any H on metal and, where electrons are trapped, the nearby metal or pair of metals whose spheres gain most s electrons in r²SCAN. Beside an H, those must also match the metals that hold the electrons in our DFT code. If that leaves no O or no metal, the most changed one is added, which is that within 4 Å whose 1s level the defect moves most, up or down. In, Ga and Zn count as bonded to O within 2.65, 2.35 and 2.5 Å, and to H within 2.45, 2.2 and 2.25, and H to O within 1.3. An initial-state shift can have the wrong sign beside a defect: in our first 450 or so defects, r²SCAN's hole added 0.4 to 1.0 eV at a hydroxyl, and took 0.3 to 1.0 eV from a metal with trapped electrons, 0.2 ± 0.1 from a hydride's metal and 0.1 ± 0.2 from an O beside a vacancy. Beside a charged defect that was alone, with no free carriers, the shifts would be roughly 0.2 eV higher for each positive charge and lower for each negative one, which can be 100% of them, and that isn't added. The few drawn atoms leave the zero of the shifts with a hole unsure by about 0.04 eV, or 8% of a shift of 0.5 eV. In five defects' cells, a cutoff of 600 eV or four k-points moved r²SCAN's shifts by at most 0.01 eV, or 2% of their mean size. Between gases, such shifts were within about 5% of those of PySCF with all electrons, though each metal had only two or three gases. No larger cell was tried, and no second code has repeated a film. Against hydroxyls' measured O 1s shifts in eight crystalline hydroxides and oxyhydroxides, r²SCAN's were 14% (0.16 eV) off on average, mostly too small, which passes our bar of 25%. LAK's and HSE06's were 12% off. In amorphous InGaZnO₄, ZnGa₂O₄ and ZnAl₂O₄, seven separations of O 1s from a metal's line, less the same in that metal's own oxide, were 92% (0.23 eV) off in r²SCAN, which misses that bar, though the sources themselves scatter by 0.1 to 0.3 eV. The shifts of metal–metal bonds in GaSe and InSe had the right sign and were 33% too small, but are too few for a test. No shift at a vacancy or a hydride was checked."], "members": [{"member": "cell 1, site 100, In 17 (4 O)", "note": "Its form leaves a lasting rearrangement of the film. Its form is of a sort that in HSE06 is almost never as stable as charge +1, except in Ga-rich films with no In.", "HSE06": -0.2}, {"member": "cell 1, site 114, In 12 (4 O)", "note": "Its form leaves a lasting rearrangement of the film. Its form is of a sort that in HSE06 is almost never as stable as charge +1, except in Ga-rich films with no In.", "r²SCAN": -0.08, "LAK": -0.06, "HSE06": -0.15}, {"note": "Its form is shallow in r²SCAN, and may ionise in a larger cell. Its form lies over another that a wider search found at its site. Its form is of a sort that in HSE06 is almost never as stable as charge +1, except in Ga-rich films with no In.", "r²SCAN": -0.28, "LAK": -0.32, "HSE06": -0.36}, {"note": "Its form is shallow in r²SCAN, and may ionise in a larger cell. Its form lies over another that a wider search found at its site. Its form is of a sort that in HSE06 is almost never as stable as charge +1, except in Ga-rich films with no In.", "r²SCAN": -0.28, "HSE06": -0.37}, {"member": "cell 1, site 140, In 9 (3 O)", "note": "Its form is shallow in r²SCAN, and may ionise in a larger cell. Its form leaves a lasting rearrangement of the film. Its form is of a sort that in HSE06 is almost never as stable as charge +1, except in Ga-rich films with no In.", "r²SCAN": -0.69, "LAK": -0.74, "HSE06": -0.78}, {"member": "cell 2, site 106, In 17 (5 O)", "note": "Its form leaves a lasting rearrangement of the film. Its form is of a sort that in HSE06 is almost never as stable as charge +1, except in Ga-rich films with no In.", "LAK": -0.26, "HSE06": -0.34}, {"member": "cell 2, site 154, In 4 (3 O)", "note": "Its form is shallow in r²SCAN, and may ionise in a larger cell. Its form lies over another that a wider search found at its site. Its form is of a sort that in HSE06 is almost never as stable as charge +1, except in Ga-rich films with no In.", "r²SCAN": -0.47, "LAK": -0.42}, {"member": "cell 2, site 90, In 12 (4 O)", "note": "Its form leaves a lasting rearrangement of the film. Its form is of a sort that in HSE06 is almost never as stable as charge +1, except in Ga-rich films with no In.", "r²SCAN": -0.09, "LAK": -0.06, "HSE06": -0.15}, {"member": "cell 2, site 92, In 2 (4 O)", "note": "Its form is shallow in r²SCAN, and may ionise in a larger cell. Its form is of a sort that in HSE06 is almost never as stable as charge +1, except in Ga-rich films with no In.", "r²SCAN": -0.93, "LAK": -0.93}, {"member": "cell 3, site 111, In 12 (5 O)", "note": "Its form leaves a lasting rearrangement of the film. Its form is of a sort that in HSE06 is almost never as stable as charge +1, except in Ga-rich films with no In.", "HSE06": -0.65}, {"member": "cell 3, site 115, In 8 (4 O)", "note": "Its form is shallow in r²SCAN, and may ionise in a larger cell. Its form leaves a lasting rearrangement of the film. Its form lies over another that a wider search found at its site. Its form is of a sort that in HSE06 is almost never as stable as charge +1, except in Ga-rich films with no In.", "r²SCAN": -0.77, "HSE06": -0.93}, {"member": "cell 3, site 72, In 15 (4 O)", "note": "Its form is shallow in r²SCAN, and may ionise in a larger cell. Its form is of a sort that in HSE06 is almost never as stable as charge +1, except in Ga-rich films with no In.", "r²SCAN": -0.58, "HSE06": -0.64}, {"member": "cell 3, site 85, In 13 (4 O)", "note": "Its form leaves a lasting rearrangement of the film. Its form is of a sort that in HSE06 is almost never as stable as charge +1, except in Ga-rich films with no In.", "HSE06": -0.15}, {"member": "cell 3, site 85, In 19 (4 O)", "note": "Its form leaves a lasting rearrangement of the film. Its form is of a sort that in HSE06 is almost never as stable as charge +1, except in Ga-rich films with no In.", "r²SCAN": -0.34, "LAK": -0.34, "HSE06": -0.37}, {"member": "cell 4, site 88, In 9 (3 O)", "note": "Its form is shallow in r²SCAN, and may ionise in a larger cell. Its form is of a sort that in HSE06 is almost never as stable as charge +1, except in Ga-rich films with no In.", "r²SCAN": -0.5, "LAK": -0.51, "HSE06": -0.55}, {"member": "cell 4, site 98, In 5 (4 O)", "note": "Its form lies over another that a wider search found at its site. Its form is of a sort that in HSE06 is almost never as stable as charge +1, except in Ga-rich films with no In.", "r²SCAN": -0.33, "LAK": -0.33, "HSE06": -0.38}, {"member": "cell 5, site 112, In 1 (3 O)", "note": "Its form leaves a lasting rearrangement of the film. Its form is of a sort that in HSE06 is almost never as stable as charge +1, except in Ga-rich films with no In.", "r²SCAN": -0.22, "LAK": -0.19}, {"member": "cell 5, site 127, In 17 (4 O)", "note": "Its form leaves a lasting rearrangement of the film. Its form is of a sort that in HSE06 is almost never as stable as charge +1, except in Ga-rich films with no In. Its form relaxes to another structure in HSE06.", "r²SCAN": -0.07, "LAK": -0.08, "HSE06": -0.08}, {"member": "cell 5, site 73, In 2 (4 O)", "note": "Its form is of a sort that in HSE06 is almost never as stable as charge +1, except in Ga-rich films with no In.", "r²SCAN": -0.78, "LAK": -0.8, "HSE06": -0.86}, {"member": "cell 5, site 73, In 6 (4 O)", "note": "Its form is of a sort that in HSE06 is almost never as stable as charge +1, except in Ga-rich films with no In.", "r²SCAN": -0.55, "HSE06": -0.6}, {"member": "cell 5, site 91, In 12 (3 O)", "note": "Its form is of a sort that in HSE06 is almost never as stable as charge +1, except in Ga-rich films with no In.", "r²SCAN": -0.15, "LAK": -0.12, "HSE06": -0.15}, {"note": "Its form is shallow in r²SCAN, and may ionise in a larger cell. Its form leaves a lasting rearrangement of the film. Its form is of a sort that in HSE06 is almost never as stable as charge +1, except in Ga-rich films with no In."}, {"note": "Its form is shallow in r²SCAN, and may ionise in a larger cell. Its form leaves a lasting rearrangement of the film. Its form is of a sort that in HSE06 is almost never as stable as charge +1, except in Ga-rich films with no In.", "LAK": -0.6}, {"member": "cell 6, site 148, In 21 (3 O)", "note": "Its form is shallow in r²SCAN, and may ionise in a larger cell. Its form is of a sort that in HSE06 is almost never as stable as charge +1, except in Ga-rich films with no In.", "r²SCAN": -0.82, "LAK": -0.79, "HSE06": -0.98}, {"member": "cell 6, site 88, In 21 (3 O)", "note": "Its form is shallow in r²SCAN, and may ionise in a larger cell. Its form is of a sort that in HSE06 is almost never as stable as charge +1, except in Ga-rich films with no In.", "r²SCAN": -0.79, "LAK": -0.78, "HSE06": -0.97}, {"member": "cell 6, site 91, In 21 (4 O)", "note": "Its form is shallow in r²SCAN, and may ionise in a larger cell. Its form leaves a lasting rearrangement of the film. Its form is of a sort that in HSE06 is almost never as stable as charge +1, except in Ga-rich films with no In.", "r²SCAN": -0.37, "LAK": -0.35, "HSE06": -0.46}, {"member": "cell 7, site 105, In 21 (3 O)", "note": "Its form is shallow in r²SCAN, and may ionise in a larger cell. Its form leaves a lasting rearrangement of the film. Its form is of a sort that in HSE06 is almost never as stable as charge +1, except in Ga-rich films with no In.", "r²SCAN": -0.98, "LAK": -0.95, "HSE06": -1.07}, {"member": "cell 7, site 75, In 15 (4 O)", "note": "Its form leaves a lasting rearrangement of the film. Its form lies over another that a wider search found at its site. Its form is of a sort that in HSE06 is almost never as stable as charge +1, except in Ga-rich films with no In.", "r²SCAN": -0.45, "LAK": -0.42, "HSE06": -0.48}, {"member": "cell 7, site 81, In 21 (4 O)", "note": "Its form is of a sort that in HSE06 is almost never as stable as charge +1, except in Ga-rich films with no In.", "r²SCAN": -0.43, "LAK": -0.41, "HSE06": -0.47}, {"note": "Its form leaves a lasting rearrangement of the film. Its form is of a sort that in HSE06 is almost never as stable as charge +1, except in Ga-rich films with no In.", "r²SCAN": -0.05, "LAK": -0.02, "HSE06": -0.1}, {"member": "cell 8, site 156, In 9 (4 O)", "note": "Its form is shallow in r²SCAN, and may ionise in a larger cell. Its form leaves a lasting rearrangement of the film. Its form lies over another that a wider search found at its site. Its form is of a sort that in HSE06 is almost never as stable as charge +1, except in Ga-rich films with no In.", "r²SCAN": -0.79, "LAK": -0.81, "HSE06": -0.96}, {"member": "cell 8, site 166, In 8 (5 O)", "note": "Its form is shallow in r²SCAN, and may ionise in a larger cell. Its form leaves a lasting rearrangement of the film. Its form is of a sort that in HSE06 is almost never as stable as charge +1, except in Ga-rich films with no In.", "r²SCAN": -1.22, "LAK": -1.26, "HSE06": -1.46}, {"member": "cell 8, site 93, In 13 (5 O)", "note": "Its form is shallow in r²SCAN, and may ionise in a larger cell. Its form is of a sort that in HSE06 is almost never as stable as charge +1, except in Ga-rich films with no In.", "LAK": -1.07, "HSE06": -1.16}]}, {"quantity": "the In 3d shift of the most changed metal within 4 Å at charge +1, with the hole, in eV", "methods_and_checks": ["Plane-wave PAW DFT in VASP 6.6.1, with the potentials In_d, Ga_d_GW, Zn, O and H, at 450 eV, in a periodic amorphous cell of about 72 metal atoms, made self-consistent at the one k-point (¼, ¼, ¼). Each run begins with a rough one in PBEsol, which in a charged cell gives a BRMIX warning, as it starts from neutral atoms. Every run is a single point at a structure that r²SCAN relaxed in our DFT code, in a cell that a learned potential had quenched. A defect's structure is a minimum from a search about one site. It needn't be the lowest there, nor its charge the stable one. The cell has one defect for about 100 O, and a uniform background cancels any charge. Its O are matched to the perfect film's by the least movement, which also names any vacant site, and a distance from the defect is from the nearest of that site and its H. r²SCAN and LAK are meta-GGAs, and HSE06 is a screened hybrid. A shift is a core electron's binding energy, as XPS sees it, less its element's mean in the perfect cell. An initial-state shift has no hole, and is that of the depth of r²SCAN's 1s level, for the metals too. A shift with the hole comes from the cost in total energy of taking an electron from one atom's O 1s, In 3d, Ga 2p or Zn 2p shell and out of the cell, while the valence electrons relax, without spin, and the atoms and the other core electrons are held. That cost less the 1s level's depth is set against its mean over eight O, or two atoms of that metal, drawn at random from the perfect cell, and the difference is added to the initial-state shift. A defect's cell is aligned with the perfect one on the levels of the half of the atoms that lie furthest from the defect. The atoms described are any hydroxyl's O, the nearest metal to any H on metal and, where electrons are trapped, the nearby metal or pair of metals whose spheres gain most s electrons in r²SCAN. Beside an H, those must also match the metals that hold the electrons in our DFT code. If that leaves no O or no metal, the most changed one is added, which is that within 4 Å whose 1s level the defect moves most, up or down. In, Ga and Zn count as bonded to O within 2.65, 2.35 and 2.5 Å, and to H within 2.45, 2.2 and 2.25, and H to O within 1.3. An initial-state shift can have the wrong sign beside a defect: in our first 450 or so defects, r²SCAN's hole added 0.4 to 1.0 eV at a hydroxyl, and took 0.3 to 1.0 eV from a metal with trapped electrons, 0.2 ± 0.1 from a hydride's metal and 0.1 ± 0.2 from an O beside a vacancy. Beside a charged defect that was alone, with no free carriers, the shifts would be roughly 0.2 eV higher for each positive charge and lower for each negative one, which can be 100% of them, and that isn't added. The few drawn atoms leave the zero of the shifts with a hole unsure by about 0.04 eV, or 8% of a shift of 0.5 eV. In five defects' cells, a cutoff of 600 eV or four k-points moved r²SCAN's shifts by at most 0.01 eV, or 2% of their mean size. Between gases, such shifts were within about 5% of those of PySCF with all electrons, though each metal had only two or three gases. No larger cell was tried, and no second code has repeated a film. Against hydroxyls' measured O 1s shifts in eight crystalline hydroxides and oxyhydroxides, r²SCAN's were 14% (0.16 eV) off on average, mostly too small, which passes our bar of 25%. LAK's and HSE06's were 12% off. In amorphous InGaZnO₄, ZnGa₂O₄ and ZnAl₂O₄, seven separations of O 1s from a metal's line, less the same in that metal's own oxide, were 92% (0.23 eV) off in r²SCAN, which misses that bar, though the sources themselves scatter by 0.1 to 0.3 eV. The shifts of metal–metal bonds in GaSe and InSe had the right sign and were 33% too small, but are too few for a test. No shift at a vacancy or a hydride was checked."], "members": [{"member": "cell 1, site 100, In 8 (6 O)", "note": "Its form leaves a lasting rearrangement of the film. Its form lies over another that a wider search found at its site.", "r²SCAN": -0.03, "LAK": -0.02, "HSE06": -0.05}, {"member": "cell 1, site 100, from a later search, In 16 (6 O)", "r²SCAN": 0.11, "LAK": 0.11, "HSE06": 0.11}, {"member": "cell 1, site 114, In 8 (5 O)", "note": "Its form leaves a lasting rearrangement of the film. Its form lies over another that a wider search found at its site.", "r²SCAN": 0.02, "LAK": 0.01, "HSE06": 0.01}, {"member": "cell 1, site 114, from a later search, In 8 (5 O)", "note": "Its form leaves a lasting rearrangement of the film.", "r²SCAN": -0.05, "LAK": -0.07, "HSE06": -0.06}, {"LAK": 0.15, "HSE06": 0.15}, {"member": "cell 2, site 106, In 1 (6 O)", "note": "Its form leaves a lasting rearrangement of the film.", "LAK": -0.12, "HSE06": -0.19}, {"member": "cell 2, site 154, In 18 (5 O)", "note": "Its form lies over another that a wider search found at its site.", "r²SCAN": 0.43, "LAK": 0.46, "HSE06": 0.47}, {"r²SCAN": 0.26, "LAK": 0.28}, {"member": "cell 4, site 88, In 11 (5 O)", "r²SCAN": 0.58, "LAK": 0.6}, {"member": "cell 4, site 98, In 7 (6 O)", "r²SCAN": 0.24, "LAK": 0.26, "HSE06": 0.23}, {"member": "cell 5, site 112, In 12 (5 O)", "r²SCAN": 0.62, "LAK": 0.63, "HSE06": 0.69}, {"member": "cell 5, site 73, In 2 (5 O)", "note": "Its form lies over another that a wider search found at its site.", "r²SCAN": 0.35, "LAK": 0.37, "HSE06": 0.37}, {"member": "cell 6, site 91, In 0 (5 O)", "r²SCAN": 0.0, "LAK": 0.0, "HSE06": 0.0}, {"member": "cell 7, site 75, In 21 (5 O)", "r²SCAN": 0.26, "LAK": 0.26, "HSE06": 0.3}, {"r²SCAN": 0.05, "LAK": 0.06, "HSE06": 0.05}, {"member": "cell 8, site 156, In 2 (6 O)", "r²SCAN": -0.05, "LAK": -0.05, "HSE06": -0.08}, {"member": "cell 8, site 166, In 16 (6 O)", "LAK": 0.29}, {"member": "cell 8, site 93, In 5 (5 O)", "r²SCAN": 0.48, "LAK": 0.51, "HSE06": 0.52}]}, {"quantity": "the O 1s shift of the most changed O within 4 Å at charge −1, with the hole, in eV", "methods_and_checks": ["Plane-wave PAW DFT in VASP 6.6.1, with the potentials In_d, Ga_d_GW, Zn, O and H, at 450 eV, in a periodic amorphous cell of about 72 metal atoms, made self-consistent at the one k-point (¼, ¼, ¼). Each run begins with a rough one in PBEsol, which in a charged cell gives a BRMIX warning, as it starts from neutral atoms. Every run is a single point at a structure that r²SCAN relaxed in our DFT code, in a cell that a learned potential had quenched. A defect's structure is a minimum from a search about one site. It needn't be the lowest there, nor its charge the stable one. The cell has one defect for about 100 O, and a uniform background cancels any charge. Its O are matched to the perfect film's by the least movement, which also names any vacant site, and a distance from the defect is from the nearest of that site and its H. r²SCAN and LAK are meta-GGAs, and HSE06 is a screened hybrid. A shift is a core electron's binding energy, as XPS sees it, less its element's mean in the perfect cell. An initial-state shift has no hole, and is that of the depth of r²SCAN's 1s level, for the metals too. A shift with the hole comes from the cost in total energy of taking an electron from one atom's O 1s, In 3d, Ga 2p or Zn 2p shell and out of the cell, while the valence electrons relax, without spin, and the atoms and the other core electrons are held. That cost less the 1s level's depth is set against its mean over eight O, or two atoms of that metal, drawn at random from the perfect cell, and the difference is added to the initial-state shift. A defect's cell is aligned with the perfect one on the levels of the half of the atoms that lie furthest from the defect. The atoms described are any hydroxyl's O, the nearest metal to any H on metal and, where electrons are trapped, the nearby metal or pair of metals whose spheres gain most s electrons in r²SCAN. Beside an H, those must also match the metals that hold the electrons in our DFT code. If that leaves no O or no metal, the most changed one is added, which is that within 4 Å whose 1s level the defect moves most, up or down. In, Ga and Zn count as bonded to O within 2.65, 2.35 and 2.5 Å, and to H within 2.45, 2.2 and 2.25, and H to O within 1.3. An initial-state shift can have the wrong sign beside a defect: in our first 450 or so defects, r²SCAN's hole added 0.4 to 1.0 eV at a hydroxyl, and took 0.3 to 1.0 eV from a metal with trapped electrons, 0.2 ± 0.1 from a hydride's metal and 0.1 ± 0.2 from an O beside a vacancy. Beside a charged defect that was alone, with no free carriers, the shifts would be roughly 0.2 eV higher for each positive charge and lower for each negative one, which can be 100% of them, and that isn't added. The few drawn atoms leave the zero of the shifts with a hole unsure by about 0.04 eV, or 8% of a shift of 0.5 eV. In five defects' cells, a cutoff of 600 eV or four k-points moved r²SCAN's shifts by at most 0.01 eV, or 2% of their mean size. Between gases, such shifts were within about 5% of those of PySCF with all electrons, though each metal had only two or three gases. No larger cell was tried, and no second code has repeated a film. Against hydroxyls' measured O 1s shifts in eight crystalline hydroxides and oxyhydroxides, r²SCAN's were 14% (0.16 eV) off on average, mostly too small, which passes our bar of 25%. LAK's and HSE06's were 12% off. In amorphous InGaZnO₄, ZnGa₂O₄ and ZnAl₂O₄, seven separations of O 1s from a metal's line, less the same in that metal's own oxide, were 92% (0.23 eV) off in r²SCAN, which misses that bar, though the sources themselves scatter by 0.1 to 0.3 eV. The shifts of metal–metal bonds in GaSe and InSe had the right sign and were 33% too small, but are too few for a test. No shift at a vacancy or a hydride was checked."], "members": [{"member": "cell 1, site 100, O 130 (Ga2Zn)", "note": "Its form is of a sort that usually isn't the lowest at this charge.", "r²SCAN": -0.31, "LAK": -0.3, "HSE06": -0.31}, {"member": "cell 1, site 114, O 114 (InGaZn)", "note": "Its form leaves a lasting rearrangement of the film. Its form is of a sort that usually isn't the lowest at this charge.", "LAK": -0.6, "HSE06": -0.6}, {"note": "Its form is of a sort that usually isn't the lowest at this charge.", "r²SCAN": -0.31, "LAK": -0.31, "HSE06": -0.3}, {"member": "cell 1, site 140, O 164 (Ga2Zn)", "note": "Its form leaves a lasting rearrangement of the film. Its form is of a sort that usually isn't the lowest at this charge.", "r²SCAN": -0.05, "LAK": -0.05, "HSE06": -0.05}, {"note": "Its form is of a sort that usually isn't the lowest at this charge.", "LAK": -0.22, "HSE06": -0.26}, {"member": "cell 2, site 154, O 160 (InGaZn)", "note": "Its form leaves a lasting rearrangement of the film. Its form is of a sort that usually isn't the lowest at this charge.", "r²SCAN": 0.12, "HSE06": 0.11}, {"member": "cell 2, site 90, O 90 (InGa2Zn)", "note": "Its form is of a sort that usually isn't the lowest at this charge.", "r²SCAN": -0.51, "LAK": -0.53}, {"note": "Its form is of a sort that usually isn't the lowest at this charge.", "r²SCAN": -0.01, "LAK": -0.01, "HSE06": 0.0}, {"member": "cell 3, site 111, O 144 (In3Zn)", "note": "Its form leaves a lasting rearrangement of the film. Its form is of a sort that usually isn't the lowest at this charge.", "r²SCAN": -0.22, "LAK": -0.19, "HSE06": -0.23}, {"member": "cell 3, site 115, O 128 (In2GaZn)", "note": "Its form leaves a lasting rearrangement of the film. Its form is of a sort that usually isn't the lowest at this charge.", "r²SCAN": -0.06, "LAK": -0.08, "HSE06": -0.06}, {"member": "cell 3, site 72, O 126 (In3)", "note": "Its form is of a sort that usually isn't the lowest at this charge.", "r²SCAN": -0.2, "LAK": -0.19, "HSE06": -0.17}, {"member": "cell 3, site 85, O 103 (GaZn2)", "note": "Its form is of a sort that usually isn't the lowest at this charge.", "r²SCAN": -0.54, "HSE06": -0.58}, {"note": "Its form leaves a lasting rearrangement of the film. Its form is of a sort that usually isn't the lowest at this charge.", "r²SCAN": -0.58, "LAK": -0.62}, {"note": "Its form leaves a lasting rearrangement of the film. Its form is of a sort that usually isn't the lowest at this charge.", "r²SCAN": -0.77, "LAK": -0.78, "HSE06": -0.8}, {"member": "cell 4, site 88, O 88 (In2GaZn)", "note": "Its form leaves a lasting rearrangement of the film. Its form is of a sort that usually isn't the lowest at this charge.", "r²SCAN": 0.44, "LAK": 0.46, "HSE06": 0.47}, {"member": "cell 4, site 98, O 132 (In2GaZn)", "note": "Its form is of a sort that usually isn't the lowest at this charge.", "LAK": -0.58}, {"member": "cell 5, site 112, O 167 (In2GaZn)", "note": "Its form leaves a lasting rearrangement of the film. Its form is of a sort that usually isn't the lowest at this charge.", "r²SCAN": -0.17}, {"member": "cell 5, site 127, O 110 (InZn3)", "note": "Its form is of a sort that usually isn't the lowest at this charge.", "r²SCAN": -0.78, "LAK": -0.84, "HSE06": -0.83}, {"member": "cell 5, site 73, O 100 (InGa2)", "note": "Its form leaves a lasting rearrangement of the film. Its form is of a sort that usually isn't the lowest at this charge.", "r²SCAN": -0.63, "LAK": -0.62, "HSE06": -0.65}, {"member": "cell 5, site 91, O 91 (InGaZn)", "note": "Its form is of a sort that usually isn't the lowest at this charge.", "r²SCAN": -0.8, "LAK": -0.81, "HSE06": -0.81}, {"note": "Its form is of a sort that usually isn't the lowest at this charge.", "r²SCAN": 0.19}, {"member": "cell 6, site 148, O 140 (InGa2)", "note": "Its form leaves a lasting rearrangement of the film. Its form is of a sort that usually isn't the lowest at this charge.", "r²SCAN": -0.45, "LAK": -0.44, "HSE06": -0.45}, {"member": "cell 6, site 88, O 81 (In2Ga)", "note": "Its form leaves a lasting rearrangement of the film. Its form is of a sort that usually isn't the lowest at this charge.", "r²SCAN": -0.64, "LAK": -0.62, "HSE06": -0.65}, {"member": "cell 7, site 105, O 87 (Ga2Zn2)", "note": "Its form is of a sort that usually isn't the lowest at this charge.", "r²SCAN": -0.26, "LAK": -0.29, "HSE06": -0.29}, {"member": "cell 7, site 114, O 127 (InGaZn2)", "note": "Its form leaves a lasting rearrangement of the film. Its form is of a sort that usually isn't the lowest at this charge.", "r²SCAN": -0.03, "LAK": -0.05, "HSE06": -0.05}, {"member": "cell 7, site 75, O 113 (Ga2Zn)", "note": "Its form leaves a lasting rearrangement of the film. Its form is of a sort that usually isn't the lowest at this charge.", "r²SCAN": -0.09, "LAK": -0.1, "HSE06": -0.09}, {"member": "cell 7, site 81, O 135 (InGa2)", "note": "Its form leaves a lasting rearrangement of the film. Its form is of a sort that usually isn't the lowest at this charge.", "r²SCAN": 0.0, "LAK": 0.03, "HSE06": 0.0}, {"note": "Its form is of a sort that usually isn't the lowest at this charge.", "r²SCAN": -0.17, "LAK": -0.17, "HSE06": -0.19}, {"member": "cell 8, site 156, O 156 (In2Zn)", "note": "Its form is of a sort that usually isn't the lowest at this charge.", "LAK": -1.16, "HSE06": -1.16}, {"member": "cell 8, site 166, O 122 (InGaZn2)", "note": "Its form leaves a lasting rearrangement of the film. Its form is of a sort that usually isn't the lowest at this charge.", "r²SCAN": -0.82, "LAK": -0.85, "HSE06": -0.85}, {"member": "cell 8, site 93, O 115 (InGaZn2)", "note": "Its form leaves a lasting rearrangement of the film. Its form is of a sort that usually isn't the lowest at this charge.", "HSE06": 0.77}]}, {"quantity": "the O 1s shift of a hydroxyl's O at charge −1 (with two electrons trapped on metals), with the hole, in eV", "methods_and_checks": ["Plane-wave PAW DFT in VASP 6.6.1, with the potentials In_d, Ga_d_GW, Zn, O and H, at 450 eV, in a periodic amorphous cell of about 72 metal atoms, made self-consistent at the one k-point (¼, ¼, ¼). Each run begins with a rough one in PBEsol, which in a charged cell gives a BRMIX warning, as it starts from neutral atoms. Every run is a single point at a structure that r²SCAN relaxed in our DFT code, in a cell that a learned potential had quenched. A defect's structure is a minimum from a search about one site. It needn't be the lowest there, nor its charge the stable one. The cell has one defect for about 100 O, and a uniform background cancels any charge. Its O are matched to the perfect film's by the least movement, which also names any vacant site, and a distance from the defect is from the nearest of that site and its H. r²SCAN and LAK are meta-GGAs, and HSE06 is a screened hybrid. A shift is a core electron's binding energy, as XPS sees it, less its element's mean in the perfect cell. An initial-state shift has no hole, and is that of the depth of r²SCAN's 1s level, for the metals too. A shift with the hole comes from the cost in total energy of taking an electron from one atom's O 1s, In 3d, Ga 2p or Zn 2p shell and out of the cell, while the valence electrons relax, without spin, and the atoms and the other core electrons are held. That cost less the 1s level's depth is set against its mean over eight O, or two atoms of that metal, drawn at random from the perfect cell, and the difference is added to the initial-state shift. A defect's cell is aligned with the perfect one on the levels of the half of the atoms that lie furthest from the defect. The atoms described are any hydroxyl's O, the nearest metal to any H on metal and, where electrons are trapped, the nearby metal or pair of metals whose spheres gain most s electrons in r²SCAN. Beside an H, those must also match the metals that hold the electrons in our DFT code. If that leaves no O or no metal, the most changed one is added, which is that within 4 Å whose 1s level the defect moves most, up or down. In, Ga and Zn count as bonded to O within 2.65, 2.35 and 2.5 Å, and to H within 2.45, 2.2 and 2.25, and H to O within 1.3. An initial-state shift can have the wrong sign beside a defect: in our first 450 or so defects, r²SCAN's hole added 0.4 to 1.0 eV at a hydroxyl, and took 0.3 to 1.0 eV from a metal with trapped electrons, 0.2 ± 0.1 from a hydride's metal and 0.1 ± 0.2 from an O beside a vacancy. Beside a charged defect that was alone, with no free carriers, the shifts would be roughly 0.2 eV higher for each positive charge and lower for each negative one, which can be 100% of them, and that isn't added. The few drawn atoms leave the zero of the shifts with a hole unsure by about 0.04 eV, or 8% of a shift of 0.5 eV. In five defects' cells, a cutoff of 600 eV or four k-points moved r²SCAN's shifts by at most 0.01 eV, or 2% of their mean size. Between gases, such shifts were within about 5% of those of PySCF with all electrons, though each metal had only two or three gases. No larger cell was tried, and no second code has repeated a film. Against hydroxyls' measured O 1s shifts in eight crystalline hydroxides and oxyhydroxides, r²SCAN's were 14% (0.16 eV) off on average, mostly too small, which passes our bar of 25%. LAK's and HSE06's were 12% off. In amorphous InGaZnO₄, ZnGa₂O₄ and ZnAl₂O₄, seven separations of O 1s from a metal's line, less the same in that metal's own oxide, were 92% (0.23 eV) off in r²SCAN, which misses that bar, though the sources themselves scatter by 0.1 to 0.3 eV. The shifts of metal–metal bonds in GaSe and InSe had the right sign and were 33% too small, but are too few for a test. No shift at a vacancy or a hydride was checked."], "members": [{"member": "cell 1, site 100, O 139 (InGaZn)", "note": "Its form leaves a lasting rearrangement of the film. Its form is of a sort that in HSE06 is almost never as stable as charge +1, except in Ga-rich films with no In.", "r²SCAN": 2.14, "LAK": 2.28, "HSE06": 2.19}, {"member": "cell 1, site 114, O 128 (Zn3)", "note": "Its form leaves a lasting rearrangement of the film. Its form is of a sort that in HSE06 is almost never as stable as charge +1, except in Ga-rich films with no In.", "r²SCAN": 1.73, "LAK": 1.84, "HSE06": 1.74}, {"note": "Its form is shallow in r²SCAN, and may ionise in a larger cell. Its form lies over another that a wider search found at its site. Its form is of a sort that in HSE06 is almost never as stable as charge +1, except in Ga-rich films with no In.", "r²SCAN": 1.72, "LAK": 1.85, "HSE06": 1.74}, {"member": "cell 1, site 140, O 160 (GaZn)", "note": "Its form is shallow in r²SCAN, and may ionise in a larger cell. Its form leaves a lasting rearrangement of the film. Its form is of a sort that in HSE06 is almost never as stable as charge +1, except in Ga-rich films with no In.", "r²SCAN": 1.14, "LAK": 1.29, "HSE06": 1.16}, {"member": "cell 2, site 106, O 127 (Ga2Zn)", "note": "Its form leaves a lasting rearrangement of the film. Its form is of a sort that in HSE06 is almost never as stable as charge +1, except in Ga-rich films with no In.", "r²SCAN": 1.63, "LAK": 1.77, "HSE06": 1.61}, {"member": "cell 2, site 154, O 112 (InGa)", "note": "Its form is shallow in r²SCAN, and may ionise in a larger cell. Its form lies over another that a wider search found at its site. Its form is of a sort that in HSE06 is almost never as stable as charge +1, except in Ga-rich films with no In.", "r²SCAN": 1.23, "LAK": 1.38, "HSE06": 1.22}, {"member": "cell 2, site 90, O 156 (In2)", "note": "Its form leaves a lasting rearrangement of the film. Its form is of a sort that in HSE06 is almost never as stable as charge +1, except in Ga-rich films with no In.", "r²SCAN": 0.4, "LAK": 0.53, "HSE06": 0.36}, {"member": "cell 2, site 92, O 97 (InZn)", "note": "Its form is shallow in r²SCAN, and may ionise in a larger cell. Its form is of a sort that in HSE06 is almost never as stable as charge +1, except in Ga-rich films with no In.", "r²SCAN": 0.02, "LAK": 0.09, "HSE06": -0.07}, {"member": "cell 3, site 111, O 80 (Ga2)", "note": "Its form leaves a lasting rearrangement of the film. Its form is of a sort that in HSE06 is almost never as stable as charge +1, except in Ga-rich films with no In.", "r²SCAN": 0.96, "LAK": 1.04, "HSE06": 0.96}, {"member": "cell 3, site 115, O 122 (InGaZn)", "note": "Its form is shallow in r²SCAN, and may ionise in a larger cell. Its form leaves a lasting rearrangement of the film. Its form lies over another that a wider search found at its site. Its form is of a sort that in HSE06 is almost never as stable as charge +1, except in Ga-rich films with no In.", "r²SCAN": 1.4, "LAK": 1.48}, {"member": "cell 3, site 72, O 119 (InZn2)", "note": "Its form is shallow in r²SCAN, and may ionise in a larger cell. Its form is of a sort that in HSE06 is almost never as stable as charge +1, except in Ga-rich films with no In.", "r²SCAN": 0.77, "LAK": 0.83, "HSE06": 0.74}, {"member": "cell 3, site 85, O 136 (Ga2Zn)", "note": "Its form leaves a lasting rearrangement of the film. Its form is of a sort that in HSE06 is almost never as stable as charge +1, except in Ga-rich films with no In.", "r²SCAN": 0.99, "LAK": 1.14, "HSE06": 0.97}, {"note": "Its form is shallow in r²SCAN, and may ionise in a larger cell. Its form leaves a lasting rearrangement of the film. Its form is of a sort that in HSE06 is almost never as stable as charge +1, except in Ga-rich films with no In.", "LAK": 0.7}, {"note": "Its form leaves a lasting rearrangement of the film. Its form is of a sort that in HSE06 is almost never as stable as charge +1, except in Ga-rich films with no In."}, {"member": "cell 4, site 88, O 138 (InZn)", "note": "Its form is shallow in r²SCAN, and may ionise in a larger cell. Its form is of a sort that in HSE06 is almost never as stable as charge +1, except in Ga-rich films with no In.", "r²SCAN": 0.36, "LAK": 0.47, "HSE06": 0.3}, {"member": "cell 4, site 98, O 94 (In2)", "note": "Its form lies over another that a wider search found at its site. Its form is of a sort that in HSE06 is almost never as stable as charge +1, except in Ga-rich films with no In.", "r²SCAN": 0.85, "LAK": 1.0, "HSE06": 0.84}, {"member": "cell 5, site 112, O 131 (GaZn2)", "note": "Its form leaves a lasting rearrangement of the film. Its form is of a sort that in HSE06 is almost never as stable as charge +1, except in Ga-rich films with no In.", "r²SCAN": 1.23, "LAK": 1.32, "HSE06": 1.22}, {"member": "cell 5, site 127, O 127 (InGa)", "note": "Its form leaves a lasting rearrangement of the film. Its form is of a sort that in HSE06 is almost never as stable as charge +1, except in Ga-rich films with no In. Its form relaxes to another structure in HSE06.", "r²SCAN": 0.94, "LAK": 1.07, "HSE06": 0.93}, {"member": "cell 5, site 73, O 144 (In3Ga)", "note": "Its form is of a sort that in HSE06 is almost never as stable as charge +1, except in Ga-rich films with no In.", "r²SCAN": 0.72, "LAK": 0.82}, {"member": "cell 5, site 91, O 142 (InGa)", "note": "Its form is of a sort that in HSE06 is almost never as stable as charge +1, except in Ga-rich films with no In.", "r²SCAN": 0.7, "LAK": 0.81, "HSE06": 0.68}, {"note": "Its form is shallow in r²SCAN, and may ionise in a larger cell. Its form leaves a lasting rearrangement of the film. Its form is of a sort that in HSE06 is almost never as stable as charge +1, except in Ga-rich films with no In."}, {"member": "cell 6, site 148, O 103 (Ga2)", "note": "Its form is shallow in r²SCAN, and may ionise in a larger cell. Its form is of a sort that in HSE06 is almost never as stable as charge +1, except in Ga-rich films with no In.", "r²SCAN": 1.99, "LAK": 2.1, "HSE06": 2.02}, {"member": "cell 6, site 88, O 164 (GaZn2)", "note": "Its form is shallow in r²SCAN, and may ionise in a larger cell. Its form is of a sort that in HSE06 is almost never as stable as charge +1, except in Ga-rich films with no In.", "r²SCAN": 0.87, "LAK": 0.93, "HSE06": 0.84}, {"member": "cell 6, site 91, O 105 (InZn)", "note": "Its form is shallow in r²SCAN, and may ionise in a larger cell. Its form leaves a lasting rearrangement of the film. Its form is of a sort that in HSE06 is almost never as stable as charge +1, except in Ga-rich films with no In.", "LAK": 0.7, "HSE06": 0.58}, {"member": "cell 7, site 105, O 165 (In2Ga)", "note": "Its form is shallow in r²SCAN, and may ionise in a larger cell. Its form leaves a lasting rearrangement of the film. Its form is of a sort that in HSE06 is almost never as stable as charge +1, except in Ga-rich films with no In.", "r²SCAN": 1.53, "LAK": 1.67, "HSE06": 1.53}, {"member": "cell 7, site 114, O 138 (InZn)", "note": "Its form lies over another that a wider search found at its site. Its form is of a sort that in HSE06 is almost never as stable as charge +1, except in Ga-rich films with no In.", "r²SCAN": 0.26, "LAK": 0.38, "HSE06": 0.21}, {"member": "cell 7, site 75, O 75 (In3)", "note": "Its form leaves a lasting rearrangement of the film. Its form lies over another that a wider search found at its site. Its form is of a sort that in HSE06 is almost never as stable as charge +1, except in Ga-rich films with no In.", "r²SCAN": 1.2, "LAK": 1.33, "HSE06": 1.18}, {"member": "cell 7, site 81, O 106 (GaZn)", "note": "Its form is of a sort that in HSE06 is almost never as stable as charge +1, except in Ga-rich films with no In.", "r²SCAN": 1.79, "LAK": 1.92, "HSE06": 1.8}, {"note": "Its form leaves a lasting rearrangement of the film. Its form is of a sort that in HSE06 is almost never as stable as charge +1, except in Ga-rich films with no In.", "r²SCAN": 0.37, "LAK": 0.48, "HSE06": 0.36}, {"member": "cell 8, site 156, O 131 (InZn2)", "note": "Its form is shallow in r²SCAN, and may ionise in a larger cell. Its form leaves a lasting rearrangement of the film. Its form lies over another that a wider search found at its site. Its form is of a sort that in HSE06 is almost never as stable as charge +1, except in Ga-rich films with no In.", "r²SCAN": 0.46, "LAK": 0.55, "HSE06": 0.38}, {"member": "cell 8, site 156, from a search of the whole cell, O 156 (In2Zn)", "note": "Its form leaves a lasting rearrangement of the film. Its form is of a sort that in HSE06 is almost never as stable as charge +1, except in Ga-rich films with no In.", "r²SCAN": 1.49, "LAK": 1.63, "HSE06": 1.48}, {"member": "cell 8, site 166, O 153 (InGa)", "note": "Its form is shallow in r²SCAN, and may ionise in a larger cell. Its form leaves a lasting rearrangement of the film. Its form is of a sort that in HSE06 is almost never as stable as charge +1, except in Ga-rich films with no In.", "r²SCAN": 0.77, "LAK": 0.9, "HSE06": 0.74}, {"member": "cell 8, site 93, O 123 (In2Zn)", "note": "Its form is shallow in r²SCAN, and may ionise in a larger cell. Its form is of a sort that in HSE06 is almost never as stable as charge +1, except in Ga-rich films with no In.", "r²SCAN": 1.93, "LAK": 2.07, "HSE06": 1.97}]}, {"quantity": "the O 1s shift of a hydroxyl's O at charge +1, with the hole, in eV", "methods_and_checks": ["Plane-wave PAW DFT in VASP 6.6.1, with the potentials In_d, Ga_d_GW, Zn, O and H, at 450 eV, in a periodic amorphous cell of about 72 metal atoms, made self-consistent at the one k-point (¼, ¼, ¼). Each run begins with a rough one in PBEsol, which in a charged cell gives a BRMIX warning, as it starts from neutral atoms. Every run is a single point at a structure that r²SCAN relaxed in our DFT code, in a cell that a learned potential had quenched. A defect's structure is a minimum from a search about one site. It needn't be the lowest there, nor its charge the stable one. The cell has one defect for about 100 O, and a uniform background cancels any charge. Its O are matched to the perfect film's by the least movement, which also names any vacant site, and a distance from the defect is from the nearest of that site and its H. r²SCAN and LAK are meta-GGAs, and HSE06 is a screened hybrid. A shift is a core electron's binding energy, as XPS sees it, less its element's mean in the perfect cell. An initial-state shift has no hole, and is that of the depth of r²SCAN's 1s level, for the metals too. A shift with the hole comes from the cost in total energy of taking an electron from one atom's O 1s, In 3d, Ga 2p or Zn 2p shell and out of the cell, while the valence electrons relax, without spin, and the atoms and the other core electrons are held. That cost less the 1s level's depth is set against its mean over eight O, or two atoms of that metal, drawn at random from the perfect cell, and the difference is added to the initial-state shift. A defect's cell is aligned with the perfect one on the levels of the half of the atoms that lie furthest from the defect. The atoms described are any hydroxyl's O, the nearest metal to any H on metal and, where electrons are trapped, the nearby metal or pair of metals whose spheres gain most s electrons in r²SCAN. Beside an H, those must also match the metals that hold the electrons in our DFT code. If that leaves no O or no metal, the most changed one is added, which is that within 4 Å whose 1s level the defect moves most, up or down. In, Ga and Zn count as bonded to O within 2.65, 2.35 and 2.5 Å, and to H within 2.45, 2.2 and 2.25, and H to O within 1.3. An initial-state shift can have the wrong sign beside a defect: in our first 450 or so defects, r²SCAN's hole added 0.4 to 1.0 eV at a hydroxyl, and took 0.3 to 1.0 eV from a metal with trapped electrons, 0.2 ± 0.1 from a hydride's metal and 0.1 ± 0.2 from an O beside a vacancy. Beside a charged defect that was alone, with no free carriers, the shifts would be roughly 0.2 eV higher for each positive charge and lower for each negative one, which can be 100% of them, and that isn't added. The few drawn atoms leave the zero of the shifts with a hole unsure by about 0.04 eV, or 8% of a shift of 0.5 eV. In five defects' cells, a cutoff of 600 eV or four k-points moved r²SCAN's shifts by at most 0.01 eV, or 2% of their mean size. Between gases, such shifts were within about 5% of those of PySCF with all electrons, though each metal had only two or three gases. No larger cell was tried, and no second code has repeated a film. Against hydroxyls' measured O 1s shifts in eight crystalline hydroxides and oxyhydroxides, r²SCAN's were 14% (0.16 eV) off on average, mostly too small, which passes our bar of 25%. LAK's and HSE06's were 12% off. In amorphous InGaZnO₄, ZnGa₂O₄ and ZnAl₂O₄, seven separations of O 1s from a metal's line, less the same in that metal's own oxide, were 92% (0.23 eV) off in r²SCAN, which misses that bar, though the sources themselves scatter by 0.1 to 0.3 eV. The shifts of metal–metal bonds in GaSe and InSe had the right sign and were 33% too small, but are too few for a test. No shift at a vacancy or a hydride was checked."], "members": [{"member": "cell 1, site 100, O 99 (InZn2)", "note": "Its form leaves a lasting rearrangement of the film. Its form lies over another that a wider search found at its site.", "r²SCAN": 1.22, "LAK": 1.34, "HSE06": 1.23}, {"member": "cell 1, site 100, from a later search, O 81 (In2Ga)", "r²SCAN": 1.38, "LAK": 1.52, "HSE06": 1.4}, {"member": "cell 1, site 114, O 109 (InGa)", "note": "Its form leaves a lasting rearrangement of the film. Its form lies over another that a wider search found at its site.", "r²SCAN": 0.87}, {"member": "cell 1, site 114, from a later search, O 109 (InGa)", "note": "Its form leaves a lasting rearrangement of the film.", "r²SCAN": 0.77, "LAK": 0.91, "HSE06": 0.76}, {"r²SCAN": 1.54, "LAK": 1.7, "HSE06": 1.58}, {"member": "cell 1, site 140, O 152 (InZn)", "note": "Its form leaves a lasting rearrangement of the film.", "r²SCAN": 1.12, "LAK": 1.27, "HSE06": 1.14}, {"member": "cell 2, site 106, O 139 (InZn)", "note": "Its form leaves a lasting rearrangement of the film.", "r²SCAN": 0.84, "LAK": 0.97, "HSE06": 0.82}, {"member": "cell 2, site 154, O 150 (In3)", "note": "Its form lies over another that a wider search found at its site.", "r²SCAN": 1.6, "LAK": 1.75, "HSE06": 1.64}, {"member": "cell 2, site 90, O 165 (Zn2)", "note": "Its form leaves a lasting rearrangement of the film. Its form lies over another that a wider search found at its site.", "r²SCAN": 1.32, "LAK": 1.48, "HSE06": 1.31}, {"member": "cell 2, site 92, O 83 (InZn)", "note": "Its form leaves a lasting rearrangement of the film.", "r²SCAN": 0.98, "HSE06": 0.98}, {"member": "cell 3, site 111, O 124 (InGaZn)", "note": "Its form leaves a lasting rearrangement of the film.", "r²SCAN": 1.1, "LAK": 1.22, "HSE06": 1.1}, {"member": "cell 3, site 115, O 148 (In2Zn)", "LAK": 1.16}, {"member": "cell 3, site 85, O 130 (In2)", "note": "Its form leaves a lasting rearrangement of the film.", "r²SCAN": 1.05, "LAK": 1.21, "HSE06": 1.06}, {"r²SCAN": 1.5, "LAK": 1.64, "HSE06": 1.52}, {"r²SCAN": 0.74, "LAK": 0.85}, {"member": "cell 4, site 88, O 84 (Ga2)", "r²SCAN": 1.34, "HSE06": 1.35}, {"member": "cell 4, site 98, O 94 (In2)", "r²SCAN": 1.29, "LAK": 1.45, "HSE06": 1.3}, {"member": "cell 5, site 112, O 142 (InZn2)", "r²SCAN": 1.46, "LAK": 1.59, "HSE06": 1.49}, {"member": "cell 5, site 127, O 157 (Ga2)", "r²SCAN": 1.44, "LAK": 1.57, "HSE06": 1.45}, {"member": "cell 5, site 73, O 98 (InGaZn)", "note": "Its form lies over another that a wider search found at its site.", "r²SCAN": 0.85, "LAK": 0.96, "HSE06": 0.84}, {"member": "cell 5, site 73, from a later search, O 136 (Zn3)", "note": "Its form leaves a lasting rearrangement of the film.", "r²SCAN": 1.09, "LAK": 1.15, "HSE06": 1.07}, {"r²SCAN": 0.96, "LAK": 1.12, "HSE06": 0.99}, {"member": "cell 6, site 148, O 79 (GaZn)", "r²SCAN": 1.78, "LAK": 1.92, "HSE06": 1.83}, {"member": "cell 6, site 88, O 164 (GaZn2)", "LAK": 1.12, "HSE06": 1.05}, {"member": "cell 6, site 91, O 95 (In2Zn)", "r²SCAN": 1.53, "LAK": 1.67, "HSE06": 1.57}, {"member": "cell 7, site 105, O 138 (GaZn2)", "note": "Its form leaves a lasting rearrangement of the film.", "r²SCAN": 1.59, "LAK": 1.7, "HSE06": 1.6}, {"note": "Its form leaves a lasting rearrangement of the film.", "r²SCAN": 1.31, "LAK": 1.42, "HSE06": 1.31}, {"member": "cell 7, site 75, O 146 (InZn2)", "r²SCAN": 1.22, "LAK": 1.3, "HSE06": 1.21}, {"member": "cell 7, site 81, O 135 (InGa)", "r²SCAN": 1.38, "LAK": 1.48, "HSE06": 1.41}, {"r²SCAN": 1.5, "LAK": 1.64, "HSE06": 1.51}, {"member": "cell 8, site 156, O 156 (In2Zn)", "r²SCAN": 1.73, "LAK": 1.88, "HSE06": 1.73}, {"member": "cell 8, site 166, O 153 (InGa)", "r²SCAN": 1.24, "HSE06": 1.26}, {"member": "cell 8, site 93, O 123 (In2Zn)", "r²SCAN": 1.81, "LAK": 1.93, "HSE06": 1.85}]}, {"quantity": "the Zn 2p shift of a metal with a share of the trapped electrons at charge −1 (with two electrons trapped on metals), with the hole, in eV", "methods_and_checks": ["Plane-wave PAW DFT in VASP 6.6.1, with the potentials In_d, Ga_d_GW, Zn, O and H, at 450 eV, in a periodic amorphous cell of about 72 metal atoms, made self-consistent at the one k-point (¼, ¼, ¼). Each run begins with a rough one in PBEsol, which in a charged cell gives a BRMIX warning, as it starts from neutral atoms. Every run is a single point at a structure that r²SCAN relaxed in our DFT code, in a cell that a learned potential had quenched. A defect's structure is a minimum from a search about one site. It needn't be the lowest there, nor its charge the stable one. The cell has one defect for about 100 O, and a uniform background cancels any charge. Its O are matched to the perfect film's by the least movement, which also names any vacant site, and a distance from the defect is from the nearest of that site and its H. r²SCAN and LAK are meta-GGAs, and HSE06 is a screened hybrid. A shift is a core electron's binding energy, as XPS sees it, less its element's mean in the perfect cell. An initial-state shift has no hole, and is that of the depth of r²SCAN's 1s level, for the metals too. A shift with the hole comes from the cost in total energy of taking an electron from one atom's O 1s, In 3d, Ga 2p or Zn 2p shell and out of the cell, while the valence electrons relax, without spin, and the atoms and the other core electrons are held. That cost less the 1s level's depth is set against its mean over eight O, or two atoms of that metal, drawn at random from the perfect cell, and the difference is added to the initial-state shift. A defect's cell is aligned with the perfect one on the levels of the half of the atoms that lie furthest from the defect. The atoms described are any hydroxyl's O, the nearest metal to any H on metal and, where electrons are trapped, the nearby metal or pair of metals whose spheres gain most s electrons in r²SCAN. Beside an H, those must also match the metals that hold the electrons in our DFT code. If that leaves no O or no metal, the most changed one is added, which is that within 4 Å whose 1s level the defect moves most, up or down. In, Ga and Zn count as bonded to O within 2.65, 2.35 and 2.5 Å, and to H within 2.45, 2.2 and 2.25, and H to O within 1.3. An initial-state shift can have the wrong sign beside a defect: in our first 450 or so defects, r²SCAN's hole added 0.4 to 1.0 eV at a hydroxyl, and took 0.3 to 1.0 eV from a metal with trapped electrons, 0.2 ± 0.1 from a hydride's metal and 0.1 ± 0.2 from an O beside a vacancy. Beside a charged defect that was alone, with no free carriers, the shifts would be roughly 0.2 eV higher for each positive charge and lower for each negative one, which can be 100% of them, and that isn't added. The few drawn atoms leave the zero of the shifts with a hole unsure by about 0.04 eV, or 8% of a shift of 0.5 eV. In five defects' cells, a cutoff of 600 eV or four k-points moved r²SCAN's shifts by at most 0.01 eV, or 2% of their mean size. Between gases, such shifts were within about 5% of those of PySCF with all electrons, though each metal had only two or three gases. No larger cell was tried, and no second code has repeated a film. Against hydroxyls' measured O 1s shifts in eight crystalline hydroxides and oxyhydroxides, r²SCAN's were 14% (0.16 eV) off on average, mostly too small, which passes our bar of 25%. LAK's and HSE06's were 12% off. In amorphous InGaZnO₄, ZnGa₂O₄ and ZnAl₂O₄, seven separations of O 1s from a metal's line, less the same in that metal's own oxide, were 92% (0.23 eV) off in r²SCAN, which misses that bar, though the sources themselves scatter by 0.1 to 0.3 eV. The shifts of metal–metal bonds in GaSe and InSe had the right sign and were 33% too small, but are too few for a test. No shift at a vacancy or a hydride was checked."], "members": [{"member": "cell 1, site 100, Zn 66 (3 O)", "note": "Its form leaves a lasting rearrangement of the film. Its form is of a sort that in HSE06 is almost never as stable as charge +1, except in Ga-rich films with no In.", "r²SCAN": 0.05, "LAK": -0.03, "HSE06": -0.01}, {"member": "cell 3, site 72, Zn 61 (3 O)", "note": "Its form is shallow in r²SCAN, and may ionise in a larger cell. Its form is of a sort that in HSE06 is almost never as stable as charge +1, except in Ga-rich films with no In.", "r²SCAN": -0.06, "LAK": -0.13, "HSE06": -0.12}, {"note": "Its form is shallow in r²SCAN, and may ionise in a larger cell. Its form leaves a lasting rearrangement of the film. Its form is of a sort that in HSE06 is almost never as stable as charge +1, except in Ga-rich films with no In."}, {"note": "Its form leaves a lasting rearrangement of the film. Its form is of a sort that in HSE06 is almost never as stable as charge +1, except in Ga-rich films with no In.", "r²SCAN": 0.12, "LAK": 0.05, "HSE06": 0.07}, {"member": "cell 7, site 114, Zn 67 (3 O)", "note": "Its form lies over another that a wider search found at its site. Its form is of a sort that in HSE06 is almost never as stable as charge +1, except in Ga-rich films with no In.", "r²SCAN": 0.1, "LAK": 0.06, "HSE06": 0.01}, {"member": "cell 8, site 156, from a search of the whole cell, Zn 69 (3 O)", "note": "Its form leaves a lasting rearrangement of the film. Its form is of a sort that in HSE06 is almost never as stable as charge +1, except in Ga-rich films with no In.", "r²SCAN": -0.2, "HSE06": -0.28}]}, {"quantity": "the Zn 2p shift of the nearest metal to an H on metal at charge −1, with the hole, in eV", "methods_and_checks": ["Plane-wave PAW DFT in VASP 6.6.1, with the potentials In_d, Ga_d_GW, Zn, O and H, at 450 eV, in a periodic amorphous cell of about 72 metal atoms, made self-consistent at the one k-point (¼, ¼, ¼). Each run begins with a rough one in PBEsol, which in a charged cell gives a BRMIX warning, as it starts from neutral atoms. Every run is a single point at a structure that r²SCAN relaxed in our DFT code, in a cell that a learned potential had quenched. A defect's structure is a minimum from a search about one site. It needn't be the lowest there, nor its charge the stable one. The cell has one defect for about 100 O, and a uniform background cancels any charge. Its O are matched to the perfect film's by the least movement, which also names any vacant site, and a distance from the defect is from the nearest of that site and its H. r²SCAN and LAK are meta-GGAs, and HSE06 is a screened hybrid. A shift is a core electron's binding energy, as XPS sees it, less its element's mean in the perfect cell. An initial-state shift has no hole, and is that of the depth of r²SCAN's 1s level, for the metals too. A shift with the hole comes from the cost in total energy of taking an electron from one atom's O 1s, In 3d, Ga 2p or Zn 2p shell and out of the cell, while the valence electrons relax, without spin, and the atoms and the other core electrons are held. That cost less the 1s level's depth is set against its mean over eight O, or two atoms of that metal, drawn at random from the perfect cell, and the difference is added to the initial-state shift. A defect's cell is aligned with the perfect one on the levels of the half of the atoms that lie furthest from the defect. The atoms described are any hydroxyl's O, the nearest metal to any H on metal and, where electrons are trapped, the nearby metal or pair of metals whose spheres gain most s electrons in r²SCAN. Beside an H, those must also match the metals that hold the electrons in our DFT code. If that leaves no O or no metal, the most changed one is added, which is that within 4 Å whose 1s level the defect moves most, up or down. In, Ga and Zn count as bonded to O within 2.65, 2.35 and 2.5 Å, and to H within 2.45, 2.2 and 2.25, and H to O within 1.3. An initial-state shift can have the wrong sign beside a defect: in our first 450 or so defects, r²SCAN's hole added 0.4 to 1.0 eV at a hydroxyl, and took 0.3 to 1.0 eV from a metal with trapped electrons, 0.2 ± 0.1 from a hydride's metal and 0.1 ± 0.2 from an O beside a vacancy. Beside a charged defect that was alone, with no free carriers, the shifts would be roughly 0.2 eV higher for each positive charge and lower for each negative one, which can be 100% of them, and that isn't added. The few drawn atoms leave the zero of the shifts with a hole unsure by about 0.04 eV, or 8% of a shift of 0.5 eV. In five defects' cells, a cutoff of 600 eV or four k-points moved r²SCAN's shifts by at most 0.01 eV, or 2% of their mean size. Between gases, such shifts were within about 5% of those of PySCF with all electrons, though each metal had only two or three gases. No larger cell was tried, and no second code has repeated a film. Against hydroxyls' measured O 1s shifts in eight crystalline hydroxides and oxyhydroxides, r²SCAN's were 14% (0.16 eV) off on average, mostly too small, which passes our bar of 25%. LAK's and HSE06's were 12% off. In amorphous InGaZnO₄, ZnGa₂O₄ and ZnAl₂O₄, seven separations of O 1s from a metal's line, less the same in that metal's own oxide, were 92% (0.23 eV) off in r²SCAN, which misses that bar, though the sources themselves scatter by 0.1 to 0.3 eV. The shifts of metal–metal bonds in GaSe and InSe had the right sign and were 33% too small, but are too few for a test. No shift at a vacancy or a hydride was checked."], "members": [{"member": "cell 1, site 114, Zn 65 (3 O and 1 H)", "note": "Its form leaves a lasting rearrangement of the film. Its form is of a sort that usually isn't the lowest at this charge.", "HSE06": -0.22}, {"note": "Its form is of a sort that usually isn't the lowest at this charge.", "LAK": -0.28, "HSE06": -0.29}, {"member": "cell 1, site 140, Zn 53 (3 O and 1 H)", "note": "Its form leaves a lasting rearrangement of the film. Its form is of a sort that usually isn't the lowest at this charge.", "r²SCAN": -0.23, "LAK": -0.26, "HSE06": -0.24}, {"member": "cell 2, site 106, Zn 66 (3 O and 1 H)", "note": "Its form is of a sort that usually isn't the lowest at this charge.", "r²SCAN": 0.21, "LAK": 0.21, "HSE06": 0.19}, {"member": "cell 2, site 90, Zn 53 (4 O and 1 H)", "note": "Its form is of a sort that usually isn't the lowest at this charge.", "r²SCAN": -0.55, "LAK": -0.54, "HSE06": -0.6}, {"member": "cell 3, site 72, Zn 69 (3 O and 1 H)", "note": "Its form is of a sort that usually isn't the lowest at this charge.", "r²SCAN": -0.07, "LAK": -0.15, "HSE06": -0.09}, {"member": "cell 3, site 85, Zn 50 (3 O and 1 H)", "note": "Its form is of a sort that usually isn't the lowest at this charge.", "r²SCAN": -0.21, "LAK": -0.24, "HSE06": -0.24}, {"note": "Its form leaves a lasting rearrangement of the film. Its form is of a sort that usually isn't the lowest at this charge.", "r²SCAN": -0.08, "HSE06": -0.12}, {"note": "Its form leaves a lasting rearrangement of the film. Its form is of a sort that usually isn't the lowest at this charge.", "r²SCAN": -0.02, "LAK": -0.05, "HSE06": -0.06}, {"member": "cell 4, site 88, Zn 62 (3 O and 1 H)", "note": "Its form leaves a lasting rearrangement of the film. Its form is of a sort that usually isn't the lowest at this charge.", "r²SCAN": 0.05, "LAK": 0.05, "HSE06": -0.01}, {"member": "cell 5, site 112, Zn 62 (4 O and 1 H)", "note": "Its form leaves a lasting rearrangement of the film. Its form is of a sort that usually isn't the lowest at this charge.", "LAK": 0.17, "HSE06": 0.15}, {"member": "cell 5, site 127, Zn 50 (3 O and 1 H)", "note": "Its form is of a sort that usually isn't the lowest at this charge.", "LAK": 0.12, "HSE06": 0.12}, {"member": "cell 5, site 91, Zn 49 (3 O and 1 H)", "note": "Its form is of a sort that usually isn't the lowest at this charge.", "r²SCAN": 0.09, "LAK": 0.06, "HSE06": 0.09}, {"note": "Its form is of a sort that usually isn't the lowest at this charge.", "r²SCAN": 0.35, "LAK": 0.37, "HSE06": 0.32}, {"member": "cell 7, site 114, Zn 51 (3 O and 1 H)", "note": "Its form leaves a lasting rearrangement of the film. Its form is of a sort that usually isn't the lowest at this charge.", "LAK": 0.12, "HSE06": 0.11}, {"member": "cell 8, site 93, Zn 62 (4 O and 1 H)", "note": "Its form leaves a lasting rearrangement of the film. Its form is of a sort that usually isn't the lowest at this charge.", "r²SCAN": 0.12, "LAK": 0.08, "HSE06": 0.11}]}, {"quantity": "the Ga 2p shift of a metal with a share of the trapped electrons at charge −1 (with two electrons trapped on metals), with the hole, in eV", "methods_and_checks": ["Plane-wave PAW DFT in VASP 6.6.1, with the potentials In_d, Ga_d_GW, Zn, O and H, at 450 eV, in a periodic amorphous cell of about 72 metal atoms, made self-consistent at the one k-point (¼, ¼, ¼). Each run begins with a rough one in PBEsol, which in a charged cell gives a BRMIX warning, as it starts from neutral atoms. Every run is a single point at a structure that r²SCAN relaxed in our DFT code, in a cell that a learned potential had quenched. A defect's structure is a minimum from a search about one site. It needn't be the lowest there, nor its charge the stable one. The cell has one defect for about 100 O, and a uniform background cancels any charge. Its O are matched to the perfect film's by the least movement, which also names any vacant site, and a distance from the defect is from the nearest of that site and its H. r²SCAN and LAK are meta-GGAs, and HSE06 is a screened hybrid. A shift is a core electron's binding energy, as XPS sees it, less its element's mean in the perfect cell. An initial-state shift has no hole, and is that of the depth of r²SCAN's 1s level, for the metals too. A shift with the hole comes from the cost in total energy of taking an electron from one atom's O 1s, In 3d, Ga 2p or Zn 2p shell and out of the cell, while the valence electrons relax, without spin, and the atoms and the other core electrons are held. That cost less the 1s level's depth is set against its mean over eight O, or two atoms of that metal, drawn at random from the perfect cell, and the difference is added to the initial-state shift. A defect's cell is aligned with the perfect one on the levels of the half of the atoms that lie furthest from the defect. The atoms described are any hydroxyl's O, the nearest metal to any H on metal and, where electrons are trapped, the nearby metal or pair of metals whose spheres gain most s electrons in r²SCAN. Beside an H, those must also match the metals that hold the electrons in our DFT code. If that leaves no O or no metal, the most changed one is added, which is that within 4 Å whose 1s level the defect moves most, up or down. In, Ga and Zn count as bonded to O within 2.65, 2.35 and 2.5 Å, and to H within 2.45, 2.2 and 2.25, and H to O within 1.3. An initial-state shift can have the wrong sign beside a defect: in our first 450 or so defects, r²SCAN's hole added 0.4 to 1.0 eV at a hydroxyl, and took 0.3 to 1.0 eV from a metal with trapped electrons, 0.2 ± 0.1 from a hydride's metal and 0.1 ± 0.2 from an O beside a vacancy. Beside a charged defect that was alone, with no free carriers, the shifts would be roughly 0.2 eV higher for each positive charge and lower for each negative one, which can be 100% of them, and that isn't added. The few drawn atoms leave the zero of the shifts with a hole unsure by about 0.04 eV, or 8% of a shift of 0.5 eV. In five defects' cells, a cutoff of 600 eV or four k-points moved r²SCAN's shifts by at most 0.01 eV, or 2% of their mean size. Between gases, such shifts were within about 5% of those of PySCF with all electrons, though each metal had only two or three gases. No larger cell was tried, and no second code has repeated a film. Against hydroxyls' measured O 1s shifts in eight crystalline hydroxides and oxyhydroxides, r²SCAN's were 14% (0.16 eV) off on average, mostly too small, which passes our bar of 25%. LAK's and HSE06's were 12% off. In amorphous InGaZnO₄, ZnGa₂O₄ and ZnAl₂O₄, seven separations of O 1s from a metal's line, less the same in that metal's own oxide, were 92% (0.23 eV) off in r²SCAN, which misses that bar, though the sources themselves scatter by 0.1 to 0.3 eV. The shifts of metal–metal bonds in GaSe and InSe had the right sign and were 33% too small, but are too few for a test. No shift at a vacancy or a hydride was checked."], "members": [{"member": "cell 1, site 140, Ga 45 (4 O)", "note": "Its form is shallow in r²SCAN, and may ionise in a larger cell. Its form leaves a lasting rearrangement of the film. Its form is of a sort that in HSE06 is almost never as stable as charge +1, except in Ga-rich films with no In.", "r²SCAN": -0.21, "LAK": -0.26, "HSE06": -0.23}, {"member": "cell 2, site 106, Ga 43 (3 O)", "note": "Its form leaves a lasting rearrangement of the film. Its form is of a sort that in HSE06 is almost never as stable as charge +1, except in Ga-rich films with no In.", "r²SCAN": -0.21, "LAK": -0.23, "HSE06": -0.22}, {"member": "cell 2, site 90, Ga 28 (3 O)", "note": "Its form leaves a lasting rearrangement of the film. Its form is of a sort that in HSE06 is almost never as stable as charge +1, except in Ga-rich films with no In.", "LAK": -0.3, "HSE06": -0.28}, {"member": "cell 3, site 111, Ga 33 (3 O)", "note": "Its form leaves a lasting rearrangement of the film. Its form is of a sort that in HSE06 is almost never as stable as charge +1, except in Ga-rich films with no In.", "r²SCAN": -0.38, "LAK": -0.4, "HSE06": -0.41}, {"note": "Its form is shallow in r²SCAN, and may ionise in a larger cell. Its form leaves a lasting rearrangement of the film. Its form is of a sort that in HSE06 is almost never as stable as charge +1, except in Ga-rich films with no In.", "r²SCAN": -1.09, "LAK": -1.2, "HSE06": -1.18}, {"note": "Its form leaves a lasting rearrangement of the film. Its form is of a sort that in HSE06 is almost never as stable as charge +1, except in Ga-rich films with no In.", "r²SCAN": -0.07, "LAK": -0.12, "HSE06": -0.1}, {"member": "cell 7, site 114, Ga 45 (3 O)", "note": "Its form lies over another that a wider search found at its site. Its form is of a sort that in HSE06 is almost never as stable as charge +1, except in Ga-rich films with no In.", "r²SCAN": -0.69, "HSE06": -0.77}, {"member": "cell 7, site 81, Ga 27 (3 O)", "note": "Its form is of a sort that in HSE06 is almost never as stable as charge +1, except in Ga-rich films with no In.", "r²SCAN": -0.48, "LAK": -0.52, "HSE06": -0.53}, {"note": "Its form leaves a lasting rearrangement of the film. Its form is of a sort that in HSE06 is almost never as stable as charge +1, except in Ga-rich films with no In.", "r²SCAN": -0.4, "LAK": -0.47, "HSE06": -0.42}, {"member": "cell 8, site 156, from a search of the whole cell, Ga 43 (3 O)", "note": "Its form leaves a lasting rearrangement of the film. Its form is of a sort that in HSE06 is almost never as stable as charge +1, except in Ga-rich films with no In.", "r²SCAN": -0.58, "LAK": -0.62, "HSE06": -0.64}, {"member": "cell 8, site 93, Ga 42 (4 O)", "note": "Its form is shallow in r²SCAN, and may ionise in a larger cell. Its form is of a sort that in HSE06 is almost never as stable as charge +1, except in Ga-rich films with no In.", "r²SCAN": -0.55, "HSE06": -0.63}]}, {"quantity": "the Zn 2p shift of the most changed metal within 4 Å at charge +1, with the hole, in eV", "methods_and_checks": ["Plane-wave PAW DFT in VASP 6.6.1, with the potentials In_d, Ga_d_GW, Zn, O and H, at 450 eV, in a periodic amorphous cell of about 72 metal atoms, made self-consistent at the one k-point (¼, ¼, ¼). Each run begins with a rough one in PBEsol, which in a charged cell gives a BRMIX warning, as it starts from neutral atoms. Every run is a single point at a structure that r²SCAN relaxed in our DFT code, in a cell that a learned potential had quenched. A defect's structure is a minimum from a search about one site. It needn't be the lowest there, nor its charge the stable one. The cell has one defect for about 100 O, and a uniform background cancels any charge. Its O are matched to the perfect film's by the least movement, which also names any vacant site, and a distance from the defect is from the nearest of that site and its H. r²SCAN and LAK are meta-GGAs, and HSE06 is a screened hybrid. A shift is a core electron's binding energy, as XPS sees it, less its element's mean in the perfect cell. An initial-state shift has no hole, and is that of the depth of r²SCAN's 1s level, for the metals too. A shift with the hole comes from the cost in total energy of taking an electron from one atom's O 1s, In 3d, Ga 2p or Zn 2p shell and out of the cell, while the valence electrons relax, without spin, and the atoms and the other core electrons are held. That cost less the 1s level's depth is set against its mean over eight O, or two atoms of that metal, drawn at random from the perfect cell, and the difference is added to the initial-state shift. A defect's cell is aligned with the perfect one on the levels of the half of the atoms that lie furthest from the defect. The atoms described are any hydroxyl's O, the nearest metal to any H on metal and, where electrons are trapped, the nearby metal or pair of metals whose spheres gain most s electrons in r²SCAN. Beside an H, those must also match the metals that hold the electrons in our DFT code. If that leaves no O or no metal, the most changed one is added, which is that within 4 Å whose 1s level the defect moves most, up or down. In, Ga and Zn count as bonded to O within 2.65, 2.35 and 2.5 Å, and to H within 2.45, 2.2 and 2.25, and H to O within 1.3. An initial-state shift can have the wrong sign beside a defect: in our first 450 or so defects, r²SCAN's hole added 0.4 to 1.0 eV at a hydroxyl, and took 0.3 to 1.0 eV from a metal with trapped electrons, 0.2 ± 0.1 from a hydride's metal and 0.1 ± 0.2 from an O beside a vacancy. Beside a charged defect that was alone, with no free carriers, the shifts would be roughly 0.2 eV higher for each positive charge and lower for each negative one, which can be 100% of them, and that isn't added. The few drawn atoms leave the zero of the shifts with a hole unsure by about 0.04 eV, or 8% of a shift of 0.5 eV. In five defects' cells, a cutoff of 600 eV or four k-points moved r²SCAN's shifts by at most 0.01 eV, or 2% of their mean size. Between gases, such shifts were within about 5% of those of PySCF with all electrons, though each metal had only two or three gases. No larger cell was tried, and no second code has repeated a film. Against hydroxyls' measured O 1s shifts in eight crystalline hydroxides and oxyhydroxides, r²SCAN's were 14% (0.16 eV) off on average, mostly too small, which passes our bar of 25%. LAK's and HSE06's were 12% off. In amorphous InGaZnO₄, ZnGa₂O₄ and ZnAl₂O₄, seven separations of O 1s from a metal's line, less the same in that metal's own oxide, were 92% (0.23 eV) off in r²SCAN, which misses that bar, though the sources themselves scatter by 0.1 to 0.3 eV. The shifts of metal–metal bonds in GaSe and InSe had the right sign and were 33% too small, but are too few for a test. No shift at a vacancy or a hydride was checked."], "members": [{"member": "cell 1, site 140, Zn 60 (5 O)", "note": "Its form leaves a lasting rearrangement of the film.", "HSE06": -0.21}, {"member": "cell 3, site 111, Zn 51 (4 O)", "note": "Its form leaves a lasting rearrangement of the film.", "r²SCAN": 0.29, "HSE06": 0.31}, {"member": "cell 3, site 85, Zn 50 (5 O)", "note": "Its form leaves a lasting rearrangement of the film.", "r²SCAN": -0.19, "LAK": -0.2, "HSE06": -0.19}, {"r²SCAN": 0.44, "LAK": 0.41, "HSE06": 0.48}, {"member": "cell 5, site 73, from a later search, Zn 65 (4 O)", "note": "Its form leaves a lasting rearrangement of the film.", "r²SCAN": 0.39, "LAK": 0.43, "HSE06": 0.42}, {"member": "cell 7, site 105, Zn 55 (4 O)", "note": "Its form leaves a lasting rearrangement of the film.", "r²SCAN": 0.7, "LAK": 0.72, "HSE06": 0.73}, {"member": "cell 7, site 114, Zn 65 (4 O)", "note": "Its form leaves a lasting rearrangement of the film.", "r²SCAN": 0.02, "LAK": -0.01, "HSE06": 0.02}]}, {"quantity": "the In 3d shift of the nearest metal to an H on metal at charge −1, with the hole, in eV", "methods_and_checks": ["Plane-wave PAW DFT in VASP 6.6.1, with the potentials In_d, Ga_d_GW, Zn, O and H, at 450 eV, in a periodic amorphous cell of about 72 metal atoms, made self-consistent at the one k-point (¼, ¼, ¼). Each run begins with a rough one in PBEsol, which in a charged cell gives a BRMIX warning, as it starts from neutral atoms. Every run is a single point at a structure that r²SCAN relaxed in our DFT code, in a cell that a learned potential had quenched. A defect's structure is a minimum from a search about one site. It needn't be the lowest there, nor its charge the stable one. The cell has one defect for about 100 O, and a uniform background cancels any charge. Its O are matched to the perfect film's by the least movement, which also names any vacant site, and a distance from the defect is from the nearest of that site and its H. r²SCAN and LAK are meta-GGAs, and HSE06 is a screened hybrid. A shift is a core electron's binding energy, as XPS sees it, less its element's mean in the perfect cell. An initial-state shift has no hole, and is that of the depth of r²SCAN's 1s level, for the metals too. A shift with the hole comes from the cost in total energy of taking an electron from one atom's O 1s, In 3d, Ga 2p or Zn 2p shell and out of the cell, while the valence electrons relax, without spin, and the atoms and the other core electrons are held. That cost less the 1s level's depth is set against its mean over eight O, or two atoms of that metal, drawn at random from the perfect cell, and the difference is added to the initial-state shift. A defect's cell is aligned with the perfect one on the levels of the half of the atoms that lie furthest from the defect. The atoms described are any hydroxyl's O, the nearest metal to any H on metal and, where electrons are trapped, the nearby metal or pair of metals whose spheres gain most s electrons in r²SCAN. Beside an H, those must also match the metals that hold the electrons in our DFT code. If that leaves no O or no metal, the most changed one is added, which is that within 4 Å whose 1s level the defect moves most, up or down. In, Ga and Zn count as bonded to O within 2.65, 2.35 and 2.5 Å, and to H within 2.45, 2.2 and 2.25, and H to O within 1.3. An initial-state shift can have the wrong sign beside a defect: in our first 450 or so defects, r²SCAN's hole added 0.4 to 1.0 eV at a hydroxyl, and took 0.3 to 1.0 eV from a metal with trapped electrons, 0.2 ± 0.1 from a hydride's metal and 0.1 ± 0.2 from an O beside a vacancy. Beside a charged defect that was alone, with no free carriers, the shifts would be roughly 0.2 eV higher for each positive charge and lower for each negative one, which can be 100% of them, and that isn't added. The few drawn atoms leave the zero of the shifts with a hole unsure by about 0.04 eV, or 8% of a shift of 0.5 eV. In five defects' cells, a cutoff of 600 eV or four k-points moved r²SCAN's shifts by at most 0.01 eV, or 2% of their mean size. Between gases, such shifts were within about 5% of those of PySCF with all electrons, though each metal had only two or three gases. No larger cell was tried, and no second code has repeated a film. Against hydroxyls' measured O 1s shifts in eight crystalline hydroxides and oxyhydroxides, r²SCAN's were 14% (0.16 eV) off on average, mostly too small, which passes our bar of 25%. LAK's and HSE06's were 12% off. In amorphous InGaZnO₄, ZnGa₂O₄ and ZnAl₂O₄, seven separations of O 1s from a metal's line, less the same in that metal's own oxide, were 92% (0.23 eV) off in r²SCAN, which misses that bar, though the sources themselves scatter by 0.1 to 0.3 eV. The shifts of metal–metal bonds in GaSe and InSe had the right sign and were 33% too small, but are too few for a test. No shift at a vacancy or a hydride was checked."], "members": [{"member": "cell 2, site 154, In 4 (4 O and 1 H)", "note": "Its form leaves a lasting rearrangement of the film. Its form is of a sort that usually isn't the lowest at this charge.", "r²SCAN": -0.26, "HSE06": -0.29}, {"member": "cell 3, site 111, In 10 (5 O and 1 H)", "note": "Its form leaves a lasting rearrangement of the film. Its form is of a sort that usually isn't the lowest at this charge.", "r²SCAN": -0.35, "LAK": -0.35, "HSE06": -0.37}, {"member": "cell 3, site 115, In 2 (5 O and 1 H)", "note": "Its form leaves a lasting rearrangement of the film. Its form is of a sort that usually isn't the lowest at this charge.", "r²SCAN": 0.04, "LAK": 0.09, "HSE06": 0.04}, {"member": "cell 5, site 73, In 19 (3 O and 1 H)", "note": "Its form leaves a lasting rearrangement of the film. Its form is of a sort that usually isn't the lowest at this charge.", "r²SCAN": 0.55, "LAK": 0.54, "HSE06": 0.57}, {"member": "cell 6, site 148, In 3 (4 O and 1 H)", "note": "Its form leaves a lasting rearrangement of the film. Its form is of a sort that usually isn't the lowest at this charge.", "r²SCAN": -0.24, "LAK": -0.24, "HSE06": -0.28}, {"member": "cell 7, site 75, In 15 (4 O and 1 H)", "note": "Its form leaves a lasting rearrangement of the film. Its form is of a sort that usually isn't the lowest at this charge.", "HSE06": -0.11}, {"note": "Its form is of a sort that usually isn't the lowest at this charge.", "r²SCAN": -0.22, "LAK": -0.22}, {"member": "cell 8, site 166, In 8 (5 O and 1 H)", "note": "Its form leaves a lasting rearrangement of the film. Its form is of a sort that usually isn't the lowest at this charge.", "r²SCAN": -0.35, "LAK": -0.38, "HSE06": -0.37}]}, {"quantity": "the Ga 2p shift of the most changed metal within 4 Å at charge +1, with the hole, in eV", "methods_and_checks": ["Plane-wave PAW DFT in VASP 6.6.1, with the potentials In_d, Ga_d_GW, Zn, O and H, at 450 eV, in a periodic amorphous cell of about 72 metal atoms, made self-consistent at the one k-point (¼, ¼, ¼). Each run begins with a rough one in PBEsol, which in a charged cell gives a BRMIX warning, as it starts from neutral atoms. Every run is a single point at a structure that r²SCAN relaxed in our DFT code, in a cell that a learned potential had quenched. A defect's structure is a minimum from a search about one site. It needn't be the lowest there, nor its charge the stable one. The cell has one defect for about 100 O, and a uniform background cancels any charge. Its O are matched to the perfect film's by the least movement, which also names any vacant site, and a distance from the defect is from the nearest of that site and its H. r²SCAN and LAK are meta-GGAs, and HSE06 is a screened hybrid. A shift is a core electron's binding energy, as XPS sees it, less its element's mean in the perfect cell. An initial-state shift has no hole, and is that of the depth of r²SCAN's 1s level, for the metals too. A shift with the hole comes from the cost in total energy of taking an electron from one atom's O 1s, In 3d, Ga 2p or Zn 2p shell and out of the cell, while the valence electrons relax, without spin, and the atoms and the other core electrons are held. That cost less the 1s level's depth is set against its mean over eight O, or two atoms of that metal, drawn at random from the perfect cell, and the difference is added to the initial-state shift. A defect's cell is aligned with the perfect one on the levels of the half of the atoms that lie furthest from the defect. The atoms described are any hydroxyl's O, the nearest metal to any H on metal and, where electrons are trapped, the nearby metal or pair of metals whose spheres gain most s electrons in r²SCAN. Beside an H, those must also match the metals that hold the electrons in our DFT code. If that leaves no O or no metal, the most changed one is added, which is that within 4 Å whose 1s level the defect moves most, up or down. In, Ga and Zn count as bonded to O within 2.65, 2.35 and 2.5 Å, and to H within 2.45, 2.2 and 2.25, and H to O within 1.3. An initial-state shift can have the wrong sign beside a defect: in our first 450 or so defects, r²SCAN's hole added 0.4 to 1.0 eV at a hydroxyl, and took 0.3 to 1.0 eV from a metal with trapped electrons, 0.2 ± 0.1 from a hydride's metal and 0.1 ± 0.2 from an O beside a vacancy. Beside a charged defect that was alone, with no free carriers, the shifts would be roughly 0.2 eV higher for each positive charge and lower for each negative one, which can be 100% of them, and that isn't added. The few drawn atoms leave the zero of the shifts with a hole unsure by about 0.04 eV, or 8% of a shift of 0.5 eV. In five defects' cells, a cutoff of 600 eV or four k-points moved r²SCAN's shifts by at most 0.01 eV, or 2% of their mean size. Between gases, such shifts were within about 5% of those of PySCF with all electrons, though each metal had only two or three gases. No larger cell was tried, and no second code has repeated a film. Against hydroxyls' measured O 1s shifts in eight crystalline hydroxides and oxyhydroxides, r²SCAN's were 14% (0.16 eV) off on average, mostly too small, which passes our bar of 25%. LAK's and HSE06's were 12% off. In amorphous InGaZnO₄, ZnGa₂O₄ and ZnAl₂O₄, seven separations of O 1s from a metal's line, less the same in that metal's own oxide, were 92% (0.23 eV) off in r²SCAN, which misses that bar, though the sources themselves scatter by 0.1 to 0.3 eV. The shifts of metal–metal bonds in GaSe and InSe had the right sign and were 33% too small, but are too few for a test. No shift at a vacancy or a hydride was checked."], "members": [{"member": "cell 2, site 90, Ga 35 (5 O)", "note": "Its form leaves a lasting rearrangement of the film. Its form lies over another that a wider search found at its site.", "r²SCAN": -0.57, "LAK": -0.55, "HSE06": -0.58}, {"member": "cell 2, site 92, Ga 25 (4 O)", "note": "Its form leaves a lasting rearrangement of the film.", "r²SCAN": 0.05, "LAK": 0.04, "HSE06": 0.09}, {"member": "cell 3, site 115, Ga 44 (4 O)", "r²SCAN": -0.04, "LAK": -0.02, "HSE06": -0.03}, {"member": "cell 5, site 127, Ga 24 (5 O)", "LAK": -0.23, "HSE06": -0.29}, {"r²SCAN": 0.17, "HSE06": 0.17}, {"member": "cell 6, site 148, Ga 38 (4 O)", "r²SCAN": 0.49, "LAK": 0.49, "HSE06": 0.53}, {"member": "cell 6, site 88, Ga 31 (4 O)", "r²SCAN": 0.26, "LAK": 0.24, "HSE06": 0.29}, {"member": "cell 7, site 81, Ga 29 (4 O)", "r²SCAN": 0.09, "LAK": 0.08, "HSE06": 0.1}]}]}